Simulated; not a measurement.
{"material": "Ga in Au at 650 K", "family": "solutes at the grain boundaries of liners, plugs and other chip metals", "design": {"metal": "Au", "solute": "Ga", "kelvin": 650}, "subject": "A solute's segregation to high-angle grain boundaries of a metal", "method": "The DFT code: r²SCAN with PAW at 420 eV and Gaussian smearing of 0.2 eV, extrapolated to none, with spin where the host is Co, and a starting spin on solutes that may keep one. One solute lies in a crystal of 96 to 128 atoms, or at one of three high-angle boundaries in a periodic bicrystal of 80 to 112. The learned potential PET-OMat (or PET-MAD, for Ti, and for O and F in Co, Mo and W) picks up to four sites at each, and DFT relaxes them. The boundaries' widths, the harmonic vibrations and the thermal expansion come from such a potential. White and Coghlan's isotherm combines the sites. Each energy is corrected, from DFT's stress, for the strain that the cell would release if the grain could swell or the boundary widen. The boundary's stiffness is the potential's.", "check_against_measurements": {"summary": "No usable free energy of one solute was found measured in any of these metals, so the checks are on others. On fourteen pairs in Cu, Ni, Al, Pt and Nb, the change between two solutes was 0.28 eV off, against 0.46 for predicting no change, and on ten in Fe it was 0.55 against 0.35, mostly since P and S were 1.1 and 0.7 eV too strong, with nearly every large change in the right direction. The measured values were about 0.6 of ours, so the error grows with the strength. Four pairs in hcp metals were checked, which is too few for a verdict. Ca and Y in Mg (−0.37 and −0.25 eV) were near the −0.32 and −0.27 that we derived from single boundaries' profiles (Mouhib 2024, whose own value from the peak is about −0.16, and Robson 2016). Co and Cr in Zr were too strong by 1.2 and 0.5 eV, against tracer diffusion's −0.07 and 0 (Corvalán Moya 2007), and the cause is unchecked. In an as-grown Ru film, which needn't be at equilibrium, one impurity that segregates in our calculation wasn't enriched at the boundaries (Wang and co-workers). Nothing checks the deepest site or the added volume, and the clean boundaries' energies, which the reports print, failed a check against hot metals, by threefold in W and Mo.", "properties": {"free energy of segregation to the boundaries": {"bar": "unchecked", "least_change_taken_as_resolved": "0.7 eV"}}, "failed": {"a clean boundary's energy": "an error in a change of 0.60 in the logarithm, against a bar of 0.30 and 0.50 for predicting no change"}}, "limits": "Three ordered boundaries stand for a polycrystal's. The sites fill independently, so solutes neither attract nor repel one another, beyond their own images 5 to 10 Å away. Whether the solute would dissolve or precipitate isn't tested. A site is set aside if the boundary rebuilds around it and stays so without the solute. In the small cell one grain can slide about 1 Å towards a solute. Such sites are kept, and their number is rough. A solute with no preference comes out near −0.05 eV, since the sites that are counted can make several monolayers. The boundaries in Ti, hcp Co and Au include twins or other boundaries of low energy, since some that are more general rebuild in the potential. r²SCAN in the DFT code gives hcp Co a fault of −75 mJ/m², against a measured 27 (Korner 1983), and magnetises Pd, which is held nonmagnetic here. The causes are unchecked. A solute with spin starts from one state in each cell, and no lower one is sought. In test cells of non-magnetic metals, of which only Cu's had a grain boundary, other starts lowered none by more than 0.13 eV, except Co in Au (0.7 eV). At the twist boundaries of Ti and hcp Co, the k-mesh lacks some of the cell's symmetry along its long axis, which the DFT code may warn of. The effect wasn't measured.", "values": [{"property": "volume that one dissolved atom adds", "value": -1.578, "unit": "Å³"}, {"property": "free energy of segregation to the boundaries", "value": -0.373, "unit": "eV"}, {"property": "segregation energy at the deepest site that was calculated", "value": -0.392, "unit": "eV"}], "free_energy_of_segregation_eV_by_kelvin": {"400": -0.344, "500": -0.353, "600": -0.365, "700": -0.381, "800": -0.398, "900": -0.416}, "report": "Au is fcc here, with a = 4.124 Å and a bulk modulus of 153 GPa.\nIn the grain, Ga (in place of one Au, 12 neighbours at 2.89 Å and the next at 4.14) changes the volume by -1.58 Å³, or -9% of one Au atom's. The learned potential PET-OMat relaxed that cell, and r²SCAN's forces on it were too small to ask for a further step.\nThe energy to move one Ga from the grain to each site, without vibrations, so that a negative one attracts it. The learned potential PET-OMat picked and first relaxed these sites, and r²SCAN in the DFT code relaxed them further wherever its forces asked for that. A site's number names a place in that clean boundary, and is the same for every solute in this metal. Its count can take in other sites that are nearly alike.\n  Σ9(221) tilt, clean 0.28 J/m² at 0 K:\n    -0.26 eV, counted as 7.8 sites/nm² (in place of one Au, 0.1 Å from site 1, with like sites only 2.92 Å apart, 10 neighbours at 2.61–2.93 Å and the next at 4.03)\n    -0.19 eV, counted as 7.8 sites/nm² (in place of one Au, 0.1 Å from site 3, with like sites only 2.92 Å apart, 10 neighbours at 2.59–3.02 Å and the next at 3.76)\n    -0.19 eV, counted as 7.8 sites/nm² (interstitial, with like sites only 2.91 Å apart, 8 neighbours at 2.46–2.69 Å and the next at 3.61)\n  Σ11(113) tilt, clean 0.12 J/m² at 0 K:\n    -0.19 eV, counted as 14.2 sites/nm² (in place of one Au, 0.1 Å from site 1, with like sites only 2.75 Å apart, 11 neighbours at 2.59–3.07 Å and the next at 3.96)\n    -0.04 eV, counted as 21.3 sites/nm² (in place of one Au, 0.1 Å from site 2, with like sites only 2.92 Å apart, 12 neighbours at 2.75–3.04 Å and the next at 4.09)\n    +0.02 eV, counted as 7.1 sites/nm² (in place of one Au, 0.0 Å from site 3, with like sites only 2.92 Å apart, 12 neighbours at 2.87–3.03 Å and the next at 4.13)\n  Σ5(100) twist, clean 0.32 J/m² at 0 K:\n    -0.39 eV, counted as 18.8 sites/nm² (in place of one Au, 0.3 Å from site 1, with like sites only 2.70 Å apart, 9 neighbours at 2.52–2.91 Å and the next at 3.38)\n    -0.22 eV, counted as 9.4 sites/nm² (interstitial, 9 neighbours at 2.49–2.79 Å and the next at 3.64)\n    -0.15 eV, counted as 18.8 sites/nm² (in place of one Au, 0.1 Å from site 4, with like sites only 2.85 Å apart, 12 neighbours at 2.73–3.21 Å and the next at 4.11)\n    Sites set aside, since the metal stayed rebuilt in the potential once the solute was gone: 1.\nTo the three boundaries together, at 650 K and a quarter of a monolayer, the free energy of segregation is -0.37 eV. It would be -0.34 without the vibrations and thermal expansion, which are the learned potential's, on the structures that it relaxed.", "cells": [{"cell": "clean grain", "dft_version": "0.2.0", "k_mesh": [6, 6, 6], "energy_eV": -1421658.4147126144, "stress_GPa": [[-0.0061, 0.0, 0.0], [0.0, -0.0061, 0.0], [0.0, 0.0, -0.0061]], "total_site_moment_bohr_magnetons": 0.0, "start_made_by": "the ideal lattice", "start_angstrom": {"symbols": ["Au", "Au", "Au", "Au", "Au", "Au", "Au", "Au", "Au", "Au", "Au", "Au", "Au", "Au", "Au", "Au", "Au", "Au", "Au", "Au", "Au", "Au", "Au", "Au", "Au", "Au", "Au", "Au", "Au", "Au", "Au", "Au", "Au", "Au", "Au", "Au", "Au", "Au", "Au", "Au", "Au", "Au", "Au", "Au", "Au", "Au", "Au", "Au", "Au", "Au", "Au", "Au", "Au", "Au", "Au", "Au", "Au", "Au", "Au", "Au", "Au", "Au", "Au", "Au", "Au", "Au", "Au", "Au", "Au", "Au", "Au", "Au", "Au", "Au", "Au", "Au", "Au", "Au", "Au", "Au", "Au", "Au", "Au", "Au", "Au", "Au", "Au", "Au", "Au", "Au", "Au", "Au", "Au", "Au", "Au", "Au", "Au", "Au", "Au", "Au", "Au", "Au", "Au", "Au", "Au", "Au", "Au", "Au"], "cell": [[12.3729, 0.0, 0.0], [0.0, 12.3729, 0.0], [0.0, 0.0, 12.3729]], "positions": [[0.0, 0.0, 0.0], [0.0, 2.06215, 2.06215], [2.06215, 0.0, 2.06215], [2.06215, 2.06215, 0.0], [0.0, 0.0, 4.1243], [0.0, 2.06215, 6.18645], [2.06215, 0.0, 6.18645], [2.06215, 2.06215, 4.1243], [0.0, 0.0, 8.2486], [0.0, 2.06215, 10.31075], [2.06215, 0.0, 10.31075], [2.06215, 2.06215, 8.2486], [0.0, 4.1243, 0.0], [0.0, 6.18645, 2.06215], [2.06215, 4.1243, 2.06215], [2.06215, 6.18645, 0.0], [0.0, 4.1243, 4.1243], [0.0, 6.18645, 6.18645], [2.06215, 4.1243, 6.18645], [2.06215, 6.18645, 4.1243], [0.0, 4.1243, 8.2486], [0.0, 6.18645, 10.31075], [2.06215, 4.1243, 10.31075], [2.06215, 6.18645, 8.2486], [0.0, 8.2486, 0.0], [0.0, 10.31075, 2.06215], [2.06215, 8.2486, 2.06215], [2.06215, 10.31075, 0.0], [0.0, 8.2486, 4.1243], [0.0, 10.31075, 6.18645], [2.06215, 8.2486, 6.18645], [2.06215, 10.31075, 4.1243], [0.0, 8.2486, 8.2486], [0.0, 10.31075, 10.31075], [2.06215, 8.2486, 10.31075], [2.06215, 10.31075, 8.2486], [4.1243, 0.0, 0.0], [4.1243, 2.06215, 2.06215], [6.18645, 0.0, 2.06215], [6.18645, 2.06215, 0.0], [4.1243, 0.0, 4.1243], [4.1243, 2.06215, 6.18645], [6.18645, 0.0, 6.18645], [6.18645, 2.06215, 4.1243], [4.1243, 0.0, 8.2486], [4.1243, 2.06215, 10.31075], [6.18645, 0.0, 10.31075], [6.18645, 2.06215, 8.2486], [4.1243, 4.1243, 0.0], [4.1243, 6.18645, 2.06215], [6.18645, 4.1243, 2.06215], [6.18645, 6.18645, 0.0], [4.1243, 4.1243, 4.1243], [4.1243, 6.18645, 6.18645], [6.18645, 4.1243, 6.18645], [6.18645, 6.18645, 4.1243], [4.1243, 4.1243, 8.2486], [4.1243, 6.18645, 10.31075], [6.18645, 4.1243, 10.31075], [6.18645, 6.18645, 8.2486], [4.1243, 8.2486, 0.0], [4.1243, 10.31075, 2.06215], [6.18645, 8.2486, 2.06215], [6.18645, 10.31075, 0.0], [4.1243, 8.2486, 4.1243], [4.1243, 10.31075, 6.18645], [6.18645, 8.2486, 6.18645], [6.18645, 10.31075, 4.1243], [4.1243, 8.2486, 8.2486], [4.1243, 10.31075, 10.31075], [6.18645, 8.2486, 10.31075], [6.18645, 10.31075, 8.2486], [8.2486, 0.0, 0.0], [8.2486, 2.06215, 2.06215], [10.31075, 0.0, 2.06215], [10.31075, 2.06215, 0.0], [8.2486, 0.0, 4.1243], [8.2486, 2.06215, 6.18645], [10.31075, 0.0, 6.18645], [10.31075, 2.06215, 4.1243], [8.2486, 0.0, 8.2486], [8.2486, 2.06215, 10.31075], [10.31075, 0.0, 10.31075], [10.31075, 2.06215, 8.2486], [8.2486, 4.1243, 0.0], [8.2486, 6.18645, 2.06215], [10.31075, 4.1243, 2.06215], [10.31075, 6.18645, 0.0], [8.2486, 4.1243, 4.1243], [8.2486, 6.18645, 6.18645], [10.31075, 4.1243, 6.18645], [10.31075, 6.18645, 4.1243], [8.2486, 4.1243, 8.2486], [8.2486, 6.18645, 10.31075], [10.31075, 4.1243, 10.31075], [10.31075, 6.18645, 8.2486], [8.2486, 8.2486, 0.0], [8.2486, 10.31075, 2.06215], [10.31075, 8.2486, 2.06215], [10.31075, 10.31075, 0.0], [8.2486, 8.2486, 4.1243], [8.2486, 10.31075, 6.18645], [10.31075, 8.2486, 6.18645], [10.31075, 10.31075, 4.1243], [8.2486, 8.2486, 8.2486], [8.2486, 10.31075, 10.31075], [10.31075, 8.2486, 10.31075], [10.31075, 10.31075, 8.2486]]}, "relaxed_by_dft_angstrom": {"symbols": ["Au", "Au", "Au", "Au", "Au", "Au", "Au", "Au", "Au", "Au", "Au", "Au", "Au", "Au", "Au", "Au", "Au", "Au", "Au", "Au", "Au", "Au", "Au", "Au", "Au", "Au", "Au", "Au", "Au", "Au", "Au", "Au", "Au", "Au", "Au", "Au", "Au", "Au", "Au", "Au", "Au", "Au", "Au", "Au", "Au", "Au", "Au", "Au", "Au", "Au", "Au", "Au", "Au", "Au", "Au", "Au", "Au", "Au", "Au", "Au", "Au", "Au", "Au", "Au", "Au", "Au", "Au", "Au", "Au", "Au", "Au", "Au", "Au", "Au", "Au", "Au", "Au", "Au", "Au", "Au", "Au", "Au", "Au", "Au", "Au", "Au", "Au", "Au", "Au", "Au", "Au", "Au", "Au", "Au", "Au", "Au", "Au", "Au", "Au", "Au", "Au", "Au", "Au", "Au", "Au", "Au", "Au", "Au"], "cell": [[12.3729, 0.0, 0.0], [0.0, 12.3729, 0.0], [0.0, 0.0, 12.3729]], "positions": [[0.0, 0.0, 0.0], [0.0, 2.06215, 2.06215], [2.06215, 0.0, 2.06215], [2.06215, 2.06215, 0.0], [0.0, 0.0, 4.1243], [0.0, 2.06215, 6.18645], [2.06215, 0.0, 6.18645], [2.06215, 2.06215, 4.1243], [0.0, 0.0, 8.2486], [0.0, 2.06215, 10.31075], [2.06215, 0.0, 10.31075], [2.06215, 2.06215, 8.2486], [0.0, 4.1243, 0.0], [0.0, 6.18645, 2.06215], [2.06215, 4.1243, 2.06215], [2.06215, 6.18645, 0.0], [0.0, 4.1243, 4.1243], [0.0, 6.18645, 6.18645], [2.06215, 4.1243, 6.18645], [2.06215, 6.18645, 4.1243], [0.0, 4.1243, 8.2486], [0.0, 6.18645, 10.31075], [2.06215, 4.1243, 10.31075], [2.06215, 6.18645, 8.2486], [0.0, 8.2486, 0.0], [0.0, 10.31075, 2.06215], [2.06215, 8.2486, 2.06215], [2.06215, 10.31075, 0.0], [0.0, 8.2486, 4.1243], [0.0, 10.31075, 6.18645], [2.06215, 8.2486, 6.18645], [2.06215, 10.31075, 4.1243], [0.0, 8.2486, 8.2486], [0.0, 10.31075, 10.31075], [2.06215, 8.2486, 10.31075], [2.06215, 10.31075, 8.2486], [4.1243, 0.0, 0.0], [4.1243, 2.06215, 2.06215], [6.18645, 0.0, 2.06215], [6.18645, 2.06215, 0.0], [4.1243, 0.0, 4.1243], [4.1243, 2.06215, 6.18645], [6.18645, 0.0, 6.18645], [6.18645, 2.06215, 4.1243], [4.1243, 0.0, 8.2486], [4.1243, 2.06215, 10.31075], [6.18645, 0.0, 10.31075], [6.18645, 2.06215, 8.2486], [4.1243, 4.1243, 0.0], [4.1243, 6.18645, 2.06215], [6.18645, 4.1243, 2.06215], [6.18645, 6.18645, 0.0], [4.1243, 4.1243, 4.1243], [4.1243, 6.18645, 6.18645], [6.18645, 4.1243, 6.18645], [6.18645, 6.18645, 4.1243], [4.1243, 4.1243, 8.2486], [4.1243, 6.18645, 10.31075], [6.18645, 4.1243, 10.31075], [6.18645, 6.18645, 8.2486], [4.1243, 8.2486, 0.0], [4.1243, 10.31075, 2.06215], [6.18645, 8.2486, 2.06215], [6.18645, 10.31075, 0.0], [4.1243, 8.2486, 4.1243], [4.1243, 10.31075, 6.18645], [6.18645, 8.2486, 6.18645], [6.18645, 10.31075, 4.1243], [4.1243, 8.2486, 8.2486], [4.1243, 10.31075, 10.31075], [6.18645, 8.2486, 10.31075], [6.18645, 10.31075, 8.2486], [8.2486, 0.0, 0.0], [8.2486, 2.06215, 2.06215], [10.31075, 0.0, 2.06215], [10.31075, 2.06215, 0.0], [8.2486, 0.0, 4.1243], [8.2486, 2.06215, 6.18645], [10.31075, 0.0, 6.18645], [10.31075, 2.06215, 4.1243], [8.2486, 0.0, 8.2486], [8.2486, 2.06215, 10.31075], [10.31075, 0.0, 10.31075], [10.31075, 2.06215, 8.2486], [8.2486, 4.1243, 0.0], [8.2486, 6.18645, 2.06215], [10.31075, 4.1243, 2.06215], [10.31075, 6.18645, 0.0], [8.2486, 4.1243, 4.1243], [8.2486, 6.18645, 6.18645], [10.31075, 4.1243, 6.18645], [10.31075, 6.18645, 4.1243], [8.2486, 4.1243, 8.2486], [8.2486, 6.18645, 10.31075], [10.31075, 4.1243, 10.31075], [10.31075, 6.18645, 8.2486], [8.2486, 8.2486, 0.0], [8.2486, 10.31075, 2.06215], [10.31075, 8.2486, 2.06215], [10.31075, 10.31075, 0.0], [8.2486, 8.2486, 4.1243], [8.2486, 10.31075, 6.18645], [10.31075, 8.2486, 6.18645], [10.31075, 10.31075, 4.1243], [8.2486, 8.2486, 8.2486], [8.2486, 10.31075, 10.31075], [10.31075, 8.2486, 10.31075], [10.31075, 10.31075, 8.2486]]}}, {"cell": "grain with one Ga", "site": "in place of one Au, 12 neighbours at 2.89 Å and the next at 4.14", "energy_from_the_grain_eV": 0.0, "k_mesh": [6, 6, 6], "energy_eV": -1412285.2986945773, "stress_GPa": [[0.1212, 0.0, -0.0], [0.0, 0.1212, -0.0], [-0.0, -0.0, 0.1212]], "total_site_moment_bohr_magnetons": 0.0, "start_made_by": "relaxation in the learned potential PET-OMat", "start_angstrom": {"symbols": ["Ga", "Au", "Au", "Au", "Au", "Au", "Au", "Au", "Au", "Au", "Au", "Au", "Au", "Au", "Au", "Au", "Au", "Au", "Au", "Au", "Au", "Au", "Au", "Au", "Au", "Au", "Au", "Au", "Au", "Au", "Au", "Au", "Au", "Au", "Au", "Au", "Au", "Au", "Au", "Au", "Au", "Au", "Au", "Au", "Au", "Au", "Au", "Au", "Au", "Au", "Au", "Au", "Au", "Au", "Au", "Au", "Au", "Au", "Au", "Au", "Au", "Au", "Au", "Au", "Au", "Au", "Au", "Au", "Au", "Au", "Au", "Au", "Au", "Au", "Au", "Au", "Au", "Au", "Au", "Au", "Au", "Au", "Au", "Au", "Au", "Au", "Au", "Au", "Au", "Au", "Au", "Au", "Au", "Au", "Au", "Au", "Au", "Au", "Au", "Au", "Au", "Au", "Au", "Au", "Au", "Au", "Au", "Au"], "cell": [[12.3729, 0.0, 0.0], [0.0, 12.3729, 0.0], [0.0, 0.0, 12.3729]], "positions": [[0.001141, 0.002503, 0.005775], [0.001141, 2.04582, 2.049092], [2.044458, 0.002503, 2.049092], [2.044458, 2.04582, 0.005775], [0.001141, 0.002503, 4.147649], [0.001141, 2.070556, 6.192225], [2.069194, 0.002503, 6.192225], [2.060881, 2.062243, 4.124904], [0.001141, 0.002503, 8.236801], [0.001141, 2.04582, 10.335358], [2.044458, 0.002503, 10.335358], [2.060881, 2.062243, 8.259546], [0.001141, 4.144377, 0.005775], [0.001141, 6.188953, 2.073828], [2.060881, 4.121632, 2.065515], [2.069194, 6.188953, 0.005775], [0.001141, 4.126352, 4.129624], [0.001141, 6.188953, 6.192225], [2.064217, 4.126044, 6.192225], [2.064217, 6.188953, 4.129316], [0.001141, 4.126352, 8.254826], [0.001141, 6.188953, 10.310622], [2.060881, 4.121632, 10.318935], [2.064217, 6.188953, 8.255135], [0.001141, 8.233529, 0.005775], [0.001141, 10.332086, 2.049092], [2.060881, 8.256274, 2.065515], [2.044458, 10.332086, 0.005775], [0.001141, 8.251554, 4.129624], [0.001141, 10.30735, 6.192225], [2.064217, 8.251863, 6.192225], [2.060881, 10.315663, 4.124904], [0.001141, 8.251554, 8.254826], [0.001141, 10.332086, 10.335358], [2.060881, 8.256274, 10.318935], [2.060881, 10.315663, 8.259546], [4.143015, 0.002503, 0.005775], [4.120271, 2.062243, 2.065515], [6.187591, 0.002503, 2.073828], [6.187591, 2.070556, 0.005775], [4.124991, 0.002503, 4.129624], [4.124682, 2.065578, 6.192225], [6.187591, 0.002503, 6.192225], [6.187591, 2.065578, 4.129316], [4.124991, 0.002503, 8.254826], [4.120271, 2.062243, 10.318935], [6.187591, 0.002503, 10.310622], [6.187591, 2.065578, 8.255135], [4.124991, 4.126352, 0.005775], [4.124682, 6.188953, 2.06885], [6.187591, 4.126044, 2.06885], [6.187591, 6.188953, 0.005775], [4.123938, 4.1253, 4.128572], [4.125678, 6.188953, 6.192225], [6.187591, 4.127039, 6.192225], [6.187591, 6.188953, 4.130311], [4.123938, 4.1253, 8.255879], [4.124682, 6.188953, 10.3156], [6.187591, 4.126044, 10.3156], [6.187591, 6.188953, 8.254139], [4.124991, 8.251554, 0.005775], [4.120271, 10.315663, 2.065515], [6.187591, 8.251863, 2.06885], [6.187591, 10.30735, 0.005775], [4.123938, 8.252606, 4.128572], [4.124682, 10.312328, 6.192225], [6.187591, 8.250867, 6.192225], [6.187591, 10.312328, 4.129316], [4.123938, 8.252606, 8.255879], [4.120271, 10.315663, 10.318935], [6.187591, 8.251863, 10.3156], [6.187591, 10.312328, 8.255135], [8.232168, 0.002503, 0.005775], [8.254912, 2.062243, 2.065515], [10.330725, 0.002503, 2.049092], [10.330725, 2.04582, 0.005775], [8.250192, 0.002503, 4.129624], [8.250501, 2.065578, 6.192225], [10.305988, 0.002503, 6.192225], [10.314302, 2.062243, 4.124904], [8.250192, 0.002503, 8.254826], [8.254912, 2.062243, 10.318935], [10.330725, 0.002503, 10.335358], [10.314302, 2.062243, 8.259546], [8.250192, 4.126352, 0.005775], [8.250501, 6.188953, 2.06885], [10.314302, 4.121632, 2.065515], [10.305988, 6.188953, 0.005775], [8.251245, 4.1253, 4.128572], [8.249505, 6.188953, 6.192225], [10.310966, 4.126044, 6.192225], [10.310966, 6.188953, 4.129316], [8.251245, 4.1253, 8.255879], [8.250501, 6.188953, 10.3156], [10.314302, 4.121632, 10.318935], [10.310966, 6.188953, 8.255135], [8.250192, 8.251554, 0.005775], [8.254912, 10.315663, 2.065515], [10.314302, 8.256274, 2.065515], [10.330725, 10.332086, 0.005775], [8.251245, 8.252606, 4.128572], [8.250501, 10.312328, 6.192225], [10.310966, 8.251863, 6.192225], [10.314302, 10.315663, 4.124904], [8.251245, 8.252606, 8.255879], [8.254912, 10.315663, 10.318935], [10.314302, 8.256274, 10.318935], [10.314302, 10.315663, 8.259546]]}, "relaxed_by_dft_angstrom": {"symbols": ["Ga", "Au", "Au", "Au", "Au", "Au", "Au", "Au", "Au", "Au", "Au", "Au", "Au", "Au", "Au", "Au", "Au", "Au", "Au", "Au", "Au", "Au", "Au", "Au", "Au", "Au", "Au", "Au", "Au", "Au", "Au", "Au", "Au", "Au", "Au", "Au", "Au", "Au", "Au", "Au", "Au", "Au", "Au", "Au", "Au", "Au", "Au", "Au", "Au", "Au", "Au", "Au", "Au", "Au", "Au", "Au", "Au", "Au", "Au", "Au", "Au", "Au", "Au", "Au", "Au", "Au", "Au", "Au", "Au", "Au", "Au", "Au", "Au", "Au", "Au", "Au", "Au", "Au", "Au", "Au", "Au", "Au", "Au", "Au", "Au", "Au", "Au", "Au", "Au", "Au", "Au", "Au", "Au", "Au", "Au", "Au", "Au", "Au", "Au", "Au", "Au", "Au", "Au", "Au", "Au", "Au", "Au", "Au"], "cell": [[12.3729, 0.0, 0.0], [0.0, 12.3729, 0.0], [0.0, 0.0, 12.3729]], "positions": [[0.001141, 0.002503, 0.005775], [0.001141, 2.04582, 2.049092], [2.044458, 0.002503, 2.049092], [2.044458, 2.04582, 0.005775], [0.001141, 0.002503, 4.147649], [0.001141, 2.070556, 6.192225], [2.069194, 0.002503, 6.192225], [2.060881, 2.062243, 4.124904], [0.001141, 0.002503, 8.236801], [0.001141, 2.04582, 10.335358], [2.044458, 0.002503, 10.335358], [2.060881, 2.062243, 8.259546], [0.001141, 4.144377, 0.005775], [0.001141, 6.188953, 2.073828], [2.060881, 4.121632, 2.065515], [2.069194, 6.188953, 0.005775], [0.001141, 4.126352, 4.129624], [0.001141, 6.188953, 6.192225], [2.064216, 4.126044, 6.192225], [2.064216, 6.188953, 4.129316], [0.001141, 4.126352, 8.254826], [0.001141, 6.188953, 10.310622], [2.060881, 4.121632, 10.318935], [2.064216, 6.188953, 8.255135], [0.001141, 8.233529, 0.005775], [0.001141, 10.332086, 2.049092], [2.060881, 8.256274, 2.065515], [2.044458, 10.332086, 0.005775], [0.001141, 8.251554, 4.129624], [0.001141, 10.30735, 6.192225], [2.064216, 8.251863, 6.192225], [2.060881, 10.315663, 4.124904], [0.001141, 8.251554, 8.254826], [0.001141, 10.332086, 10.335358], [2.060881, 8.256274, 10.318935], [2.060881, 10.315663, 8.259546], [4.143015, 0.002503, 0.005775], [4.12027, 2.062243, 2.065515], [6.187591, 0.002503, 2.073828], [6.187591, 2.070556, 0.005775], [4.12499, 0.002503, 4.129624], [4.124682, 2.065578, 6.192225], [6.187591, 0.002503, 6.192225], [6.187591, 2.065578, 4.129316], [4.12499, 0.002503, 8.254826], [4.12027, 2.062243, 10.318935], [6.187591, 0.002503, 10.310622], [6.187591, 2.065578, 8.255135], [4.12499, 4.126352, 0.005775], [4.124682, 6.188953, 2.06885], [6.187591, 4.126044, 2.06885], [6.187591, 6.188953, 0.005775], [4.123938, 4.1253, 4.128572], [4.125677, 6.188953, 6.192225], [6.187591, 4.127039, 6.192225], [6.187591, 6.188953, 4.130311], [4.123938, 4.1253, 8.255878], [4.124682, 6.188953, 10.3156], [6.187591, 4.126044, 10.3156], [6.187591, 6.188953, 8.254139], [4.12499, 8.251554, 0.005775], [4.12027, 10.315663, 2.065515], [6.187591, 8.251863, 2.06885], [6.187591, 10.30735, 0.005775], [4.123938, 8.252606, 4.128572], [4.124682, 10.312328, 6.192225], [6.187591, 8.250867, 6.192225], [6.187591, 10.312328, 4.129316], [4.123938, 8.252606, 8.255878], [4.12027, 10.315663, 10.318935], [6.187591, 8.251863, 10.3156], [6.187591, 10.312328, 8.255135], [8.232167, 0.002503, 0.005775], [8.254912, 2.062243, 2.065515], [10.330724, 0.002503, 2.049092], [10.330724, 2.04582, 0.005775], [8.250192, 0.002503, 4.129624], [8.250501, 2.065578, 6.192225], [10.305988, 0.002503, 6.192225], [10.314301, 2.062243, 4.124904], [8.250192, 0.002503, 8.254826], [8.254912, 2.062243, 10.318935], [10.330724, 0.002503, 10.335358], [10.314301, 2.062243, 8.259546], [8.250192, 4.126352, 0.005775], [8.250501, 6.188953, 2.06885], [10.314301, 4.121632, 2.065515], [10.305988, 6.188953, 0.005775], [8.251245, 4.1253, 4.128572], [8.249505, 6.188953, 6.192225], [10.310966, 4.126044, 6.192225], [10.310966, 6.188953, 4.129316], [8.251245, 4.1253, 8.255878], [8.250501, 6.188953, 10.3156], [10.314301, 4.121632, 10.318935], [10.310966, 6.188953, 8.255135], [8.250192, 8.251554, 0.005775], [8.254912, 10.315663, 2.065515], [10.314301, 8.256274, 2.065515], [10.330724, 10.332086, 0.005775], [8.251245, 8.252606, 4.128572], [8.250501, 10.312328, 6.192225], [10.310966, 8.251863, 6.192225], [10.314301, 10.315663, 4.124904], [8.251245, 8.252606, 8.255878], [8.254912, 10.315663, 10.318935], [10.314301, 8.256274, 10.318935], [10.314301, 10.315663, 8.259546]]}}, {"cell": "clean Σ9(221) tilt boundary", "k_mesh": [4, 4, 2], "energy_eV": -1263693.6479817806, "stress_GPa": [[1.8215, -0.0, -0.0], [-0.0, 0.8446, -0.0224], [-0.0, -0.0224, 0.1522]], "total_site_moment_bohr_magnetons": 0.0, "start_made_by": "relaxation in the learned potential PET-OMat", "start_angstrom": {"symbols": ["Au", "Au", "Au", "Au", "Au", "Au", "Au", "Au", "Au", "Au", "Au", "Au", "Au", "Au", "Au", "Au", "Au", "Au", "Au", "Au", "Au", "Au", "Au", "Au", "Au", "Au", "Au", "Au", "Au", "Au", "Au", "Au", "Au", "Au", "Au", "Au", "Au", "Au", "Au", "Au", "Au", "Au", "Au", "Au", "Au", "Au", "Au", "Au", "Au", "Au", "Au", "Au", "Au", "Au", "Au", "Au", "Au", "Au", "Au", "Au", "Au", "Au", "Au", "Au", "Au", "Au", "Au", "Au", "Au", "Au", "Au", "Au", "Au", "Au", "Au", "Au", "Au", "Au", "Au", "Au", "Au", "Au", "Au", "Au", "Au", "Au", "Au", "Au", "Au", "Au", "Au", "Au", "Au", "Au", "Au", "Au"], "cell": [[8.748961, -0.0, -0.0], [-0.0, 8.748961, -0.0], [-0.0, 0.874896, 22.723757]], "positions": [[0.733412, 8.960013, 17.651786], [2.191572, 2.654693, 18.190773], [0.733412, 5.008933, 18.8799], [2.191572, 7.443583, 19.701152], [0.733412, 1.157521, 20.371398], [2.191572, 3.588873, 20.951993], [0.733412, 5.997183, 21.730097], [2.191572, 8.419217, 22.417087], [0.733412, 1.274692, 0.333305], [2.191572, 3.696726, 1.020296], [0.733412, 6.105035, 1.798399], [2.191572, 8.536388, 2.378995], [0.733412, 2.250326, 3.049241], [2.191572, 4.684976, 3.870492], [0.733412, 7.039216, 4.559619], [2.191572, 0.733896, 5.098607], [2.191572, 6.579051, 16.989356], [0.733412, 2.227644, 15.759791], [2.191572, 4.598527, 15.063931], [0.733412, 7.06246, 14.569688], [2.191572, 0.665099, 13.858661], [0.733412, 3.07793, 13.030464], [2.191572, 5.591557, 12.386317], [0.733412, 8.031318, 11.790418], [2.191572, 1.662591, 10.959975], [0.733412, 4.102352, 10.364076], [2.191572, 6.615979, 9.719929], [0.733412, 9.02881, 8.891731], [2.191572, 2.631449, 8.180705], [0.733412, 5.095382, 7.686462], [2.191572, 7.466265, 6.990602], [0.733412, 3.114858, 5.761037], [3.649732, 8.960013, 17.651786], [5.107893, 2.654693, 18.190773], [3.649732, 5.008933, 18.8799], [5.107893, 7.443583, 19.701152], [3.649732, 1.157521, 20.371398], [5.107893, 3.588873, 20.951993], [3.649732, 5.997183, 21.730097], [5.107893, 8.419217, 22.417087], [3.649732, 1.274692, 0.333305], [5.107893, 3.696726, 1.020296], [3.649732, 6.105035, 1.798399], [5.107893, 8.536388, 2.378995], [3.649732, 2.250326, 3.049241], [5.107893, 4.684976, 3.870492], [3.649732, 7.039216, 4.559619], [5.107893, 0.733896, 5.098607], [5.107893, 6.579051, 16.989356], [3.649732, 2.227644, 15.759791], [5.107893, 4.598527, 15.063931], [3.649732, 7.06246, 14.569688], [5.107893, 0.665099, 13.858661], [3.649732, 3.07793, 13.030464], [5.107893, 5.591557, 12.386317], [3.649732, 8.031318, 11.790418], [5.107893, 1.662591, 10.959975], [3.649732, 4.102352, 10.364076], [5.107893, 6.615979, 9.719929], [3.649732, 9.02881, 8.891731], [5.107893, 2.631449, 8.180705], [3.649732, 5.095382, 7.686462], [5.107893, 7.466265, 6.990602], [3.649732, 3.114858, 5.761037], [6.566053, 8.960013, 17.651786], [8.024213, 2.654693, 18.190773], [6.566053, 5.008933, 18.8799], [8.024213, 7.443583, 19.701152], [6.566053, 1.157521, 20.371398], [8.024213, 3.588873, 20.951993], [6.566053, 5.997183, 21.730097], [8.024213, 8.419217, 22.417087], [6.566053, 1.274692, 0.333305], [8.024213, 3.696726, 1.020296], [6.566053, 6.105035, 1.798399], [8.024213, 8.536388, 2.378995], [6.566053, 2.250326, 3.049241], [8.024213, 4.684976, 3.870492], [6.566053, 7.039216, 4.559619], [8.024213, 0.733896, 5.098607], [8.024213, 6.579051, 16.989356], [6.566053, 2.227644, 15.759791], [8.024213, 4.598527, 15.063931], [6.566053, 7.06246, 14.569688], [8.024213, 0.665099, 13.858661], [6.566053, 3.07793, 13.030464], [8.024213, 5.591557, 12.386317], [6.566053, 8.031318, 11.790418], [8.024213, 1.662591, 10.959975], [6.566053, 4.102352, 10.364076], [8.024213, 6.615979, 9.719929], [6.566053, 9.02881, 8.891731], [8.024213, 2.631449, 8.180705], [6.566053, 5.095382, 7.686462], [8.024213, 7.466265, 6.990602], [6.566053, 3.114858, 5.761037]]}, "relaxed_by_dft_angstrom": {"symbols": ["Au", "Au", "Au", "Au", "Au", "Au", "Au", "Au", "Au", "Au", "Au", "Au", "Au", "Au", "Au", "Au", "Au", "Au", "Au", "Au", "Au", "Au", "Au", "Au", "Au", "Au", "Au", "Au", "Au", "Au", "Au", "Au", "Au", "Au", "Au", "Au", "Au", "Au", "Au", "Au", "Au", "Au", "Au", "Au", "Au", "Au", "Au", "Au", "Au", "Au", "Au", "Au", "Au", "Au", "Au", "Au", "Au", "Au", "Au", "Au", "Au", "Au", "Au", "Au", "Au", "Au", "Au", "Au", "Au", "Au", "Au", "Au", "Au", "Au", "Au", "Au", "Au", "Au", "Au", "Au", "Au", "Au", "Au", "Au", "Au", "Au", "Au", "Au", "Au", "Au", "Au", "Au", "Au", "Au", "Au", "Au"], "cell": [[8.748961, 0.0, 0.0], [0.0, 8.748961, 0.0], [0.0, 0.874896, 22.723757]], "positions": [[0.733412, 8.955521, 17.629233], [2.191572, 2.656861, 18.177018], [0.733412, 5.007063, 18.882518], [2.191572, 7.455437, 19.694462], [0.733412, 1.166417, 20.348328], [2.191572, 3.591299, 20.96301], [0.733412, 6.002419, 21.722182], [2.191572, 8.431066, 22.413244], [0.733412, 1.262843, 0.337149], [2.191572, 3.69149, 1.02821], [0.733412, 6.10261, 1.787383], [2.191572, 8.527492, 2.402065], [0.733412, 2.238472, 3.055931], [2.191572, 4.686846, 3.867875], [0.733412, 7.037048, 4.573375], [2.191572, 0.738388, 5.12116], [2.191572, 6.568374, 16.993431], [0.733412, 2.22723, 15.748321], [2.191572, 4.59751, 15.075037], [0.733412, 7.068918, 14.577137], [2.191572, 0.666951, 13.856788], [0.733412, 3.088457, 13.025806], [2.191572, 5.590352, 12.39871], [0.733412, 8.030089, 11.785881], [2.191572, 1.66382, 10.964511], [0.733412, 4.103557, 10.351683], [2.191572, 6.605452, 9.724587], [0.733412, 9.026958, 8.893605], [2.191572, 2.624991, 8.173255], [0.733412, 5.096399, 7.675355], [2.191572, 7.466679, 7.002071], [0.733412, 3.125535, 5.756962], [3.649732, 8.955521, 17.629233], [5.107893, 2.656861, 18.177018], [3.649732, 5.007063, 18.882518], [5.107893, 7.455437, 19.694462], [3.649732, 1.166417, 20.348328], [5.107893, 3.591299, 20.96301], [3.649732, 6.002419, 21.722182], [5.107893, 8.431066, 22.413244], [3.649732, 1.262843, 0.337149], [5.107893, 3.69149, 1.02821], [3.649732, 6.10261, 1.787383], [5.107893, 8.527492, 2.402065], [3.649732, 2.238472, 3.055931], [5.107893, 4.686846, 3.867875], [3.649732, 7.037048, 4.573375], [5.107893, 0.738388, 5.12116], [5.107893, 6.568374, 16.993431], [3.649732, 2.22723, 15.748321], [5.107893, 4.59751, 15.075037], [3.649732, 7.068918, 14.577137], [5.107893, 0.666951, 13.856788], [3.649732, 3.088457, 13.025806], [5.107893, 5.590352, 12.39871], [3.649732, 8.030089, 11.785881], [5.107893, 1.66382, 10.964511], [3.649732, 4.103557, 10.351683], [5.107893, 6.605452, 9.724587], [3.649732, 9.026958, 8.893605], [5.107893, 2.624991, 8.173255], [3.649732, 5.096399, 7.675355], [5.107893, 7.466679, 7.002071], [3.649732, 3.125535, 5.756962], [6.566053, 8.955521, 17.629233], [8.024213, 2.656861, 18.177018], [6.566053, 5.007063, 18.882518], [8.024213, 7.455437, 19.694462], [6.566053, 1.166417, 20.348328], [8.024213, 3.591299, 20.96301], [6.566053, 6.002419, 21.722182], [8.024213, 8.431066, 22.413244], [6.566053, 1.262843, 0.337149], [8.024213, 3.69149, 1.02821], [6.566053, 6.10261, 1.787383], [8.024213, 8.527492, 2.402065], [6.566053, 2.238472, 3.055931], [8.024213, 4.686846, 3.867875], [6.566053, 7.037048, 4.573375], [8.024213, 0.738388, 5.12116], [8.024213, 6.568374, 16.993431], [6.566053, 2.22723, 15.748321], [8.024213, 4.59751, 15.075037], [6.566053, 7.068918, 14.577137], [8.024213, 0.666951, 13.856788], [6.566053, 3.088457, 13.025806], [8.024213, 5.590352, 12.39871], [6.566053, 8.030089, 11.785881], [8.024213, 1.66382, 10.964511], [6.566053, 4.103557, 10.351683], [8.024213, 6.605452, 9.724587], [6.566053, 9.026958, 8.893605], [8.024213, 2.624991, 8.173255], [6.566053, 5.096399, 7.675355], [8.024213, 7.466679, 7.002071], [6.566053, 3.125535, 5.756962]]}}, {"cell": "Σ9(221) tilt boundary with one Ga", "site": "in place of one Au, 0.1 Å from site 1, with like sites only 2.92 Å apart, 10 neighbours at 2.61–2.93 Å and the next at 4.03", "energy_from_the_grain_eV": -0.261, "k_mesh": [4, 4, 2], "energy_eV": -1254320.786858873, "stress_GPa": [[2.1214, -0.0, -0.0], [-0.0, 1.1315, 0.0462], [-0.0, 0.0462, 0.5581]], "total_site_moment_bohr_magnetons": 0.0, "start_made_by": "relaxation in the learned potential PET-OMat", "start_angstrom": {"symbols": ["Au", "Au", "Au", "Au", "Au", "Au", "Au", "Au", "Au", "Au", "Au", "Au", "Au", "Au", "Au", "Au", "Ga", "Au", "Au", "Au", "Au", "Au", "Au", "Au", "Au", "Au", "Au", "Au", "Au", "Au", "Au", "Au", "Au", "Au", "Au", "Au", "Au", "Au", "Au", "Au", "Au", "Au", "Au", "Au", "Au", "Au", "Au", "Au", "Au", "Au", "Au", "Au", "Au", "Au", "Au", "Au", "Au", "Au", "Au", "Au", "Au", "Au", "Au", "Au", "Au", "Au", "Au", "Au", "Au", "Au", "Au", "Au", "Au", "Au", "Au", "Au", "Au", "Au", "Au", "Au", "Au", "Au", "Au", "Au", "Au", "Au", "Au", "Au", "Au", "Au", "Au", "Au", "Au", "Au", "Au", "Au"], "cell": [[8.748961, 0.0, 0.0], [0.0, 8.748961, 0.0], [0.0, 0.874896, 22.723757]], "positions": [[0.751463, 8.869452, 17.508324], [2.192516, 2.546065, 18.193606], [0.768007, 4.960335, 18.800637], [2.192516, 7.409864, 19.642527], [0.736243, 1.117382, 20.308785], [2.192516, 3.564537, 20.946913], [0.73825, 5.979349, 21.699215], [2.192516, 8.412161, 22.395792], [0.736127, 1.24585, 0.32038], [2.192516, 3.680273, 1.01694], [0.73633, 6.097307, 1.780085], [2.192516, 8.528334, 2.395312], [0.735694, 2.23988, 3.056469], [2.192516, 4.68913, 3.864398], [0.736234, 7.041939, 4.576534], [2.192516, 0.7459, 5.121959], [2.192516, 6.595326, 17.045283], [0.737187, 2.276349, 15.754017], [2.192516, 4.711516, 15.241842], [0.745077, 7.157153, 14.695108], [2.192516, 0.728196, 13.84751], [0.748135, 3.153144, 13.050488], [2.192516, 5.637951, 12.48352], [0.738037, 8.05231, 11.814013], [2.192516, 1.69675, 10.981972], [0.738444, 4.144469, 10.381723], [2.192516, 6.624968, 9.755421], [0.736648, 9.044294, 8.905472], [2.192516, 2.646461, 8.195266], [0.735, 5.109386, 7.693203], [2.192516, 7.478394, 7.013623], [0.736078, 3.136911, 5.767522], [3.63357, 8.869452, 17.508324], [5.103106, 2.604779, 18.18735], [3.617025, 4.960335, 18.800637], [5.110876, 7.433214, 19.696767], [3.64879, 1.117382, 20.308785], [5.096447, 3.565886, 20.956906], [3.646783, 5.979349, 21.699215], [5.104912, 8.41593, 22.40675], [3.648906, 1.24585, 0.32038], [5.10336, 3.679181, 1.021921], [3.648702, 6.097307, 1.780085], [5.105744, 8.522951, 2.400893], [3.649339, 2.23988, 3.056469], [5.107945, 4.690226, 3.867433], [3.648799, 7.041939, 4.576534], [5.108998, 0.747348, 5.119899], [5.125164, 6.519052, 17.023384], [3.647846, 2.276349, 15.754017], [5.114145, 4.614676, 15.0644], [3.639956, 7.157153, 14.695108], [5.1043, 0.703313, 13.858864], [3.636898, 3.153144, 13.050488], [5.104286, 5.63676, 12.424526], [3.646996, 8.05231, 11.814013], [5.103362, 1.691511, 10.97249], [3.646589, 4.144469, 10.381723], [5.107185, 6.630398, 9.739459], [3.648385, 9.044294, 8.905472], [5.107974, 2.642514, 8.187431], [3.650033, 5.109386, 7.693203], [5.106734, 7.477486, 7.007851], [3.648955, 3.136911, 5.767522], [6.566997, 8.934653, 17.614644], [8.030888, 2.604779, 18.18735], [6.566997, 4.964602, 18.90622], [8.023118, 7.433214, 19.696767], [6.566997, 1.148215, 20.345279], [8.037547, 3.565886, 20.956906], [6.566997, 5.977636, 21.725859], [8.029082, 8.41593, 22.40675], [6.566997, 1.24572, 0.3397], [8.030634, 3.679181, 1.021921], [6.566997, 6.095874, 1.78448], [8.028249, 8.522951, 2.400893], [6.566997, 2.242517, 3.055371], [8.026049, 4.690226, 3.867433], [6.566997, 7.042426, 4.576277], [8.024995, 0.747348, 5.119899], [8.00883, 6.519052, 17.023384], [6.566997, 2.236147, 15.759208], [8.019849, 4.614676, 15.0644], [6.566997, 7.101392, 14.598634], [8.029694, 0.703313, 13.858864], [6.566997, 3.106701, 13.025583], [8.029708, 5.63676, 12.424526], [6.566997, 8.062209, 11.798102], [8.030631, 1.691511, 10.97249], [6.566997, 4.135557, 10.369128], [8.026809, 6.630398, 9.739459], [6.566997, 9.044162, 8.896492], [8.02602, 2.642514, 8.187431], [6.566997, 5.110075, 7.68829], [8.02726, 7.477486, 7.007851], [6.566997, 3.1365, 5.765879]]}, "relaxed_by_dft_angstrom": {"symbols": ["Au", "Au", "Au", "Au", "Au", "Au", "Au", "Au", "Au", "Au", "Au", "Au", "Au", "Au", "Au", "Au", "Ga", "Au", "Au", "Au", "Au", "Au", "Au", "Au", "Au", "Au", "Au", "Au", "Au", "Au", "Au", "Au", "Au", "Au", "Au", "Au", "Au", "Au", "Au", "Au", "Au", "Au", "Au", "Au", "Au", "Au", "Au", "Au", "Au", "Au", "Au", "Au", "Au", "Au", "Au", "Au", "Au", "Au", "Au", "Au", "Au", "Au", "Au", "Au", "Au", "Au", "Au", "Au", "Au", "Au", "Au", "Au", "Au", "Au", "Au", "Au", "Au", "Au", "Au", "Au", "Au", "Au", "Au", "Au", "Au", "Au", "Au", "Au", "Au", "Au", "Au", "Au", "Au", "Au", "Au", "Au"], "cell": [[8.748961, 0.0, 0.0], [0.0, 8.748961, 0.0], [0.0, 0.874896, 22.723757]], "positions": [[0.751463, 8.869452, 17.508324], [2.192516, 2.546065, 18.193606], [0.768007, 4.960335, 18.800637], [2.192516, 7.409864, 19.642527], [0.736243, 1.117382, 20.308785], [2.192516, 3.564537, 20.946913], [0.73825, 5.979349, 21.699215], [2.192516, 8.412161, 22.395792], [0.736127, 1.24585, 0.32038], [2.192516, 3.680273, 1.01694], [0.73633, 6.097307, 1.780085], [2.192516, 8.528334, 2.395312], [0.735694, 2.23988, 3.056469], [2.192516, 4.68913, 3.864398], [0.736234, 7.041939, 4.576534], [2.192516, 0.7459, 5.121959], [2.192516, 6.595326, 17.045283], [0.737187, 2.276349, 15.754017], [2.192516, 4.711516, 15.241842], [0.745077, 7.157153, 14.695108], [2.192516, 0.728196, 13.84751], [0.748135, 3.153144, 13.050488], [2.192516, 5.637951, 12.48352], [0.738037, 8.05231, 11.814013], [2.192516, 1.69675, 10.981972], [0.738444, 4.144469, 10.381723], [2.192516, 6.624968, 9.755421], [0.736648, 9.044294, 8.905472], [2.192516, 2.646461, 8.195266], [0.735, 5.109386, 7.693203], [2.192516, 7.478394, 7.013623], [0.736078, 3.136911, 5.767522], [3.63357, 8.869452, 17.508324], [5.103106, 2.604779, 18.18735], [3.617025, 4.960335, 18.800637], [5.110876, 7.433214, 19.696767], [3.64879, 1.117382, 20.308785], [5.096447, 3.565886, 20.956906], [3.646783, 5.979349, 21.699215], [5.104912, 8.41593, 22.40675], [3.648906, 1.24585, 0.32038], [5.10336, 3.679181, 1.021921], [3.648702, 6.097307, 1.780085], [5.105744, 8.522951, 2.400893], [3.649339, 2.23988, 3.056469], [5.107945, 4.690226, 3.867433], [3.648799, 7.041939, 4.576534], [5.108998, 0.747348, 5.119899], [5.125164, 6.519052, 17.023384], [3.647846, 2.276349, 15.754017], [5.114145, 4.614676, 15.0644], [3.639956, 7.157153, 14.695108], [5.1043, 0.703313, 13.858864], [3.636898, 3.153144, 13.050488], [5.104286, 5.63676, 12.424526], [3.646996, 8.05231, 11.814013], [5.103362, 1.691511, 10.97249], [3.646589, 4.144469, 10.381723], [5.107185, 6.630398, 9.739459], [3.648385, 9.044294, 8.905472], [5.107974, 2.642514, 8.187431], [3.650033, 5.109386, 7.693203], [5.106734, 7.477486, 7.007851], [3.648955, 3.136911, 5.767522], [6.566997, 8.934653, 17.614644], [8.030888, 2.604779, 18.18735], [6.566997, 4.964602, 18.90622], [8.023118, 7.433214, 19.696767], [6.566997, 1.148215, 20.345279], [8.037547, 3.565886, 20.956906], [6.566997, 5.977636, 21.725859], [8.029082, 8.41593, 22.40675], [6.566997, 1.24572, 0.3397], [8.030634, 3.679181, 1.021921], [6.566997, 6.095874, 1.78448], [8.028249, 8.522951, 2.400893], [6.566997, 2.242517, 3.055371], [8.026049, 4.690226, 3.867433], [6.566997, 7.042426, 4.576277], [8.024995, 0.747348, 5.119899], [8.00883, 6.519052, 17.023384], [6.566997, 2.236147, 15.759208], [8.019849, 4.614676, 15.0644], [6.566997, 7.101392, 14.598634], [8.029694, 0.703313, 13.858864], [6.566997, 3.106701, 13.025583], [8.029708, 5.63676, 12.424526], [6.566997, 8.062209, 11.798102], [8.030631, 1.691511, 10.97249], [6.566997, 4.135557, 10.369128], [8.026809, 6.630398, 9.739459], [6.566997, 9.044162, 8.896492], [8.02602, 2.642514, 8.187431], [6.566997, 5.110075, 7.68829], [8.02726, 7.477486, 7.007851], [6.566997, 3.1365, 5.765879]]}}, {"cell": "Σ9(221) tilt boundary with one Ga", "site": "in place of one Au, 0.1 Å from site 3, with like sites only 2.92 Å apart, 10 neighbours at 2.59–3.02 Å and the next at 3.76", "energy_from_the_grain_eV": -0.19, "k_mesh": [4, 4, 2], "energy_eV": -1254320.7216082744, "stress_GPa": [[2.0534, -0.0, -0.0], [-0.0, 1.0828, 0.1156], [-0.0, 0.1156, 0.2682]], "total_site_moment_bohr_magnetons": 0.0, "start_made_by": "relaxation in the learned potential PET-OMat", "start_angstrom": {"symbols": ["Au", "Au", "Au", "Au", "Au", "Au", "Au", "Au", "Au", "Au", "Au", "Au", "Au", "Au", "Au", "Au", "Au", "Au", "Au", "Au", "Au", "Au", "Au", "Au", "Au", "Au", "Au", "Au", "Au", "Au", "Au", "Au", "Au", "Au", "Au", "Au", "Au", "Au", "Au", "Au", "Au", "Au", "Au", "Au", "Au", "Au", "Au", "Au", "Au", "Au", "Au", "Au", "Au", "Au", "Au", "Au", "Au", "Au", "Au", "Au", "Au", "Au", "Au", "Au", "Au", "Au", "Au", "Au", "Au", "Au", "Au", "Au", "Au", "Au", "Au", "Au", "Au", "Au", "Au", "Au", "Au", "Au", "Ga", "Au", "Au", "Au", "Au", "Au", "Au", "Au", "Au", "Au", "Au", "Au", "Au", "Au"], "cell": [[8.748961, 0.0, 0.0], [0.0, 8.748961, 0.0], [0.0, 0.874896, 22.723757]], "positions": [[0.709246, 8.880531, 17.532539], [2.190788, 2.58792, 18.202037], [0.736399, 4.940564, 18.902888], [2.192187, 7.4314, 19.686703], [0.732374, 1.100386, 20.32267], [2.187278, 3.551155, 20.981001], [0.72869, 5.982199, 21.710188], [2.191641, 8.412185, 22.408044], [0.734112, 1.23426, 0.340362], [2.189473, 3.683175, 1.028981], [0.732621, 6.102477, 1.779661], [2.192925, 8.528414, 2.406881], [0.733704, 2.248635, 3.062055], [2.192149, 4.703825, 3.865542], [0.733542, 7.057709, 4.57337], [2.191709, 0.763333, 5.125692], [2.20218, 6.524214, 17.026942], [0.721074, 2.311739, 15.778438], [2.169966, 4.636692, 15.056687], [0.741292, 7.126635, 14.629623], [2.193781, 0.72487, 13.869522], [0.734642, 3.128014, 13.041845], [2.199884, 5.651116, 12.405224], [0.7286, 8.064464, 11.813017], [2.189251, 1.698489, 10.961621], [0.7264, 4.154255, 10.379494], [2.191928, 6.645734, 9.734507], [0.730031, 9.053184, 8.903511], [2.190835, 2.65397, 8.182098], [0.73184, 5.121833, 7.698338], [2.187833, 7.488125, 7.004462], [0.733614, 3.158001, 5.766036], [3.650676, 8.930317, 17.583436], [5.110565, 2.58792, 18.202037], [3.650676, 4.957954, 18.908077], [5.109166, 7.4314, 19.686703], [3.650676, 1.131337, 20.33894], [5.114075, 3.551155, 20.981001], [3.650676, 5.979518, 21.722078], [5.109712, 8.412185, 22.408044], [3.650676, 1.245571, 0.342567], [5.11188, 3.683175, 1.028981], [3.650676, 6.102154, 1.782374], [5.108428, 8.528414, 2.406881], [3.650676, 2.24923, 3.061853], [5.109204, 4.703825, 3.865542], [3.650676, 7.05604, 4.577036], [5.109644, 0.763333, 5.125692], [5.099173, 6.524214, 17.026942], [3.650676, 2.279935, 15.760418], [5.131387, 4.636692, 15.056687], [3.650676, 7.124033, 14.610049], [5.107572, 0.72487, 13.869522], [3.650676, 3.131365, 13.020642], [5.101469, 5.651116, 12.405224], [3.650676, 8.085967, 11.798666], [5.112102, 1.698489, 10.961621], [3.650676, 4.14079, 10.35819], [5.109425, 6.645734, 9.734507], [3.650676, 9.054787, 8.886623], [5.110518, 2.65397, 8.182098], [3.650676, 5.12442, 7.684291], [5.11352, 7.488125, 7.004462], [3.650676, 3.153786, 5.763971], [6.592107, 8.880531, 17.532539], [8.025157, 2.556424, 18.230338], [6.564954, 4.940564, 18.902888], [8.025157, 7.397269, 19.619637], [6.568979, 1.100386, 20.32267], [8.025157, 3.538379, 20.988541], [6.572663, 5.982199, 21.710188], [8.025157, 8.404215, 22.393158], [6.567241, 1.23426, 0.340362], [8.025157, 3.680776, 1.027117], [6.568732, 6.102477, 1.779661], [8.025157, 8.527935, 2.405844], [6.567649, 2.248635, 3.062055], [8.025157, 4.703775, 3.864654], [6.567811, 7.057709, 4.57337], [8.025157, 0.764808, 5.127988], [8.025157, 6.324328, 16.918256], [6.580279, 2.311739, 15.778438], [8.025157, 4.545785, 15.014256], [6.560061, 7.126635, 14.629623], [8.025157, 0.698617, 13.887459], [6.566711, 3.128014, 13.041845], [8.025157, 5.617731, 12.514841], [6.572753, 8.064464, 11.813017], [8.025157, 1.699335, 10.980375], [6.574953, 4.154255, 10.379494], [8.025157, 6.635762, 9.761345], [6.571322, 9.053184, 8.903511], [8.025157, 2.65227, 8.187222], [6.569513, 5.121833, 7.698338], [8.025157, 7.488074, 7.007416], [6.567739, 3.158001, 5.766036]]}, "relaxed_by_dft_angstrom": {"symbols": ["Au", "Au", "Au", "Au", "Au", "Au", "Au", "Au", "Au", "Au", "Au", "Au", "Au", "Au", "Au", "Au", "Au", "Au", "Au", "Au", "Au", "Au", "Au", "Au", "Au", "Au", "Au", "Au", "Au", "Au", "Au", "Au", "Au", "Au", "Au", "Au", "Au", "Au", "Au", "Au", "Au", "Au", "Au", "Au", "Au", "Au", "Au", "Au", "Au", "Au", "Au", "Au", "Au", "Au", "Au", "Au", "Au", "Au", "Au", "Au", "Au", "Au", "Au", "Au", "Au", "Au", "Au", "Au", "Au", "Au", "Au", "Au", "Au", "Au", "Au", "Au", "Au", "Au", "Au", "Au", "Au", "Au", "Ga", "Au", "Au", "Au", "Au", "Au", "Au", "Au", "Au", "Au", "Au", "Au", "Au", "Au"], "cell": [[8.748961, 0.0, 0.0], [0.0, 8.748961, 0.0], [0.0, 0.874896, 22.723757]], "positions": [[0.707172, 8.8854, 17.543521], [2.191783, 2.579438, 18.21665], [0.735861, 4.946824, 18.89941], [2.191673, 7.426101, 19.687677], [0.734116, 1.100138, 20.336498], [2.189561, 3.550688, 20.980783], [0.73015, 5.981385, 21.710424], [2.191542, 8.40502, 22.414331], [0.734411, 1.240853, 0.339433], [2.190583, 3.686763, 1.027917], [0.733467, 6.100567, 1.784443], [2.192506, 8.528144, 2.40202], [0.733542, 2.249392, 3.056969], [2.19269, 4.700143, 3.869057], [0.733598, 7.053077, 4.572074], [2.191244, 0.757243, 5.117729], [2.199455, 6.521944, 17.023486], [0.722099, 2.31706, 15.787372], [2.17582, 4.641904, 15.043665], [0.746849, 7.143367, 14.627838], [2.192621, 0.732899, 13.86418], [0.732815, 3.138061, 13.046463], [2.198158, 5.651679, 12.393189], [0.727724, 8.063811, 11.81054], [2.187235, 1.700337, 10.961556], [0.726804, 4.151206, 10.37575], [2.19199, 6.643862, 9.726084], [0.729687, 9.05057, 8.906061], [2.190742, 2.652693, 8.179381], [0.731128, 5.119327, 7.693191], [2.187012, 7.491522, 7.001558], [0.733463, 3.147693, 5.763613], [3.650676, 8.924457, 17.594913], [5.109569, 2.579438, 18.21665], [3.650676, 4.949799, 18.900398], [5.10968, 7.426101, 19.687677], [3.650676, 1.11976, 20.357215], [5.111792, 3.550688, 20.980783], [3.650676, 5.975006, 21.7203], [5.10981, 8.40502, 22.414331], [3.650676, 1.247557, 0.346998], [5.110769, 3.686763, 1.027917], [3.650676, 6.100614, 1.789104], [5.108847, 8.528144, 2.40202], [3.650676, 2.249053, 3.059928], [5.108663, 4.700143, 3.869057], [3.650676, 7.051345, 4.578766], [5.110109, 0.757243, 5.117729], [5.101898, 6.521944, 17.023486], [3.650676, 2.274224, 15.773992], [5.125533, 4.641904, 15.043665], [3.650676, 7.138179, 14.608743], [5.108732, 0.732899, 13.86418], [3.650676, 3.129329, 13.019253], [5.103195, 5.651679, 12.393189], [3.650676, 8.083573, 11.793781], [5.114118, 1.700337, 10.961556], [3.650676, 4.139912, 10.353294], [5.109363, 6.643862, 9.726084], [3.650676, 9.055928, 8.88811], [5.110611, 2.652693, 8.179381], [3.650676, 5.123939, 7.676666], [5.114341, 7.491522, 7.001558], [3.650676, 3.142867, 5.762983], [6.594181, 8.8854, 17.543521], [8.025157, 2.564106, 18.240637], [6.565492, 4.946824, 18.89941], [8.025157, 7.398442, 19.619866], [6.567237, 1.100138, 20.336498], [8.025157, 3.545193, 20.984167], [6.571203, 5.981385, 21.710424], [8.025157, 8.399775, 22.393936], [6.566942, 1.240853, 0.339433], [8.025157, 3.686079, 1.023835], [6.567886, 6.100567, 1.784443], [8.025157, 8.528248, 2.395601], [6.567811, 2.249392, 3.056969], [8.025157, 4.700201, 3.866536], [6.567755, 7.053077, 4.572074], [8.025157, 0.75738, 5.117132], [8.025157, 6.337445, 16.906279], [6.579253, 2.31706, 15.787372], [8.025157, 4.537529, 15.042882], [6.554504, 7.143367, 14.627838], [8.025157, 0.712071, 13.880164], [6.568538, 3.138061, 13.046463], [8.025157, 5.620646, 12.533271], [6.573629, 8.063811, 11.81054], [8.025157, 1.703852, 10.980161], [6.574548, 4.151206, 10.37575], [8.025157, 6.628984, 9.763582], [6.571666, 9.05057, 8.906061], [8.025157, 2.648243, 8.183609], [6.570225, 5.119327, 7.693191], [8.025157, 7.489733, 7.005783], [6.56789, 3.147693, 5.763613]]}}, {"cell": "Σ9(221) tilt boundary with one Ga", "site": "interstitial, with like sites only 2.91 Å apart, 8 neighbours at 2.46–2.69 Å and the next at 3.61", "energy_from_the_grain_eV": -0.188, "k_mesh": [4, 4, 2], "energy_eV": -1267484.136683316, "stress_GPa": [[0.913, -0.0, -0.0], [-0.0, -0.3202, -0.0226], [-0.0, -0.0226, -1.3589]], "total_site_moment_bohr_magnetons": 0.0, "start_made_by": "relaxation in the learned potential PET-OMat", "start_angstrom": {"symbols": ["Au", "Au", "Au", "Au", "Au", "Au", "Au", "Au", "Au", "Au", "Au", "Au", "Au", "Au", "Au", "Au", "Au", "Au", "Au", "Au", "Au", "Au", "Au", "Au", "Au", "Au", "Au", "Au", "Au", "Au", "Au", "Au", "Au", "Au", "Au", "Au", "Au", "Au", "Au", "Au", "Au", "Au", "Au", "Au", "Au", "Au", "Au", "Au", "Au", "Au", "Au", "Au", "Au", "Au", "Au", "Au", "Au", "Au", "Au", "Au", "Au", "Au", "Au", "Au", "Au", "Au", "Au", "Au", "Au", "Au", "Au", "Au", "Au", "Au", "Au", "Au", "Au", "Au", "Au", "Au", "Au", "Au", "Au", "Au", "Au", "Au", "Au", "Au", "Au", "Au", "Au", "Au", "Au", "Au", "Au", "Au", "Ga"], "cell": [[8.748961, 0.0, 0.0], [0.0, 8.748961, 0.0], [0.0, 0.874896, 22.723757]], "positions": [[0.733886, 8.951712, 17.627387], [2.189802, 2.649084, 18.190812], [0.733886, 5.000813, 18.88836], [2.183576, 7.459034, 19.684045], [0.733886, 1.181093, 20.344603], [2.18961, 3.594137, 20.967211], [0.733886, 6.00838, 21.720745], [2.17754, 8.45166, 22.387756], [0.733886, 1.273737, 0.354169], [2.194847, 3.692481, 1.015161], [0.733886, 6.124867, 1.771511], [2.177666, 8.541068, 2.417246], [0.733886, 2.264802, 3.072033], [2.189639, 4.713064, 3.822342], [0.733886, 7.062875, 4.590245], [2.17856, 0.780324, 5.170432], [2.187542, 6.563209, 17.003211], [0.733886, 2.230801, 15.76919], [2.191397, 4.590783, 15.101959], [0.733886, 7.062568, 14.597916], [2.189701, 0.663125, 13.896388], [0.733886, 3.087728, 13.053969], [2.189036, 5.591786, 12.437496], [0.733886, 8.042361, 11.830759], [2.182695, 1.668122, 11.002237], [0.733886, 4.106963, 10.383112], [2.180981, 6.633413, 9.786139], [0.733886, 9.025408, 8.918233], [2.174625, 2.605996, 8.185309], [0.733886, 5.118119, 7.722645], [2.192484, 7.484835, 7.018799], [0.733886, 3.191904, 5.761371], [3.648887, 8.944547, 17.620802], [5.108367, 2.650914, 18.176812], [3.645102, 5.000188, 18.867414], [5.108367, 7.454034, 19.673219], [3.645422, 1.165659, 20.322415], [5.108367, 3.578908, 20.920452], [3.637932, 6.006704, 21.672542], [5.108367, 8.435174, 22.362187], [3.63581, 1.233026, 0.310198], [5.108367, 3.625391, 0.87971], [3.618869, 6.135551, 1.684012], [5.108367, 8.515347, 2.36731], [3.620262, 2.187635, 3.026224], [5.108367, 4.569711, 3.474461], [3.617518, 7.104876, 4.51009], [5.108367, 0.79074, 5.098878], [5.108367, 6.563703, 16.998887], [3.646923, 2.226263, 15.771654], [5.108367, 4.588359, 15.105541], [3.647634, 7.062143, 14.600022], [5.108367, 0.658413, 13.903101], [3.648081, 3.079004, 13.072304], [5.108367, 5.597224, 12.448422], [3.648437, 8.038636, 11.832354], [5.108367, 1.659309, 11.021025], [3.652158, 4.083822, 10.434188], [5.108367, 6.620497, 9.788673], [3.630755, 9.048762, 8.963058], [5.108367, 2.604312, 8.202777], [3.570209, 5.093012, 7.839437], [5.108367, 7.632032, 7.087566], [3.618667, 3.148701, 5.754446], [6.567846, 8.944547, 17.620802], [8.026931, 2.649084, 18.190812], [6.571631, 5.000188, 18.867414], [8.033157, 7.459034, 19.684045], [6.571311, 1.165659, 20.322415], [8.027123, 3.594137, 20.967211], [6.578801, 6.006704, 21.672542], [8.039193, 8.45166, 22.387756], [6.580923, 1.233026, 0.310198], [8.021886, 3.692481, 1.015161], [6.597864, 6.135551, 1.684012], [8.039068, 8.541068, 2.417246], [6.596471, 2.187635, 3.026224], [8.027094, 4.713064, 3.822342], [6.599215, 7.104876, 4.51009], [8.038173, 0.780324, 5.170432], [8.029191, 6.563209, 17.003211], [6.56981, 2.226263, 15.771654], [8.025336, 4.590783, 15.101959], [6.569099, 7.062143, 14.600022], [8.027032, 0.663125, 13.896388], [6.568652, 3.079004, 13.072304], [8.027697, 5.591786, 12.437496], [6.568296, 8.038636, 11.832354], [8.034038, 1.668122, 11.002237], [6.564575, 4.083822, 10.434188], [8.035752, 6.633413, 9.786139], [6.585978, 9.048762, 8.963058], [8.042108, 2.605996, 8.185309], [6.646524, 5.093012, 7.839437], [8.024249, 7.484835, 7.018799], [6.598066, 3.148701, 5.754446], [5.108367, 5.364401, 5.827534]]}, "relaxed_by_dft_angstrom": {"symbols": ["Au", "Au", "Au", "Au", "Au", "Au", "Au", "Au", "Au", "Au", "Au", "Au", "Au", "Au", "Au", "Au", "Au", "Au", "Au", "Au", "Au", "Au", "Au", "Au", "Au", "Au", "Au", "Au", "Au", "Au", "Au", "Au", "Au", "Au", "Au", "Au", "Au", "Au", "Au", "Au", "Au", "Au", "Au", "Au", "Au", "Au", "Au", "Au", "Au", "Au", "Au", "Au", "Au", "Au", "Au", "Au", "Au", "Au", "Au", "Au", "Au", "Au", "Au", "Au", "Au", "Au", "Au", "Au", "Au", "Au", "Au", "Au", "Au", "Au", "Au", "Au", "Au", "Au", "Au", "Au", "Au", "Au", "Au", "Au", "Au", "Au", "Au", "Au", "Au", "Au", "Au", "Au", "Au", "Au", "Au", "Au", "Ga"], "cell": [[8.748961, 0.0, 0.0], [0.0, 8.748961, 0.0], [0.0, 0.874896, 22.723757]], "positions": [[0.733886, 8.954831, 17.627789], [2.189855, 2.647578, 18.192563], [0.733886, 5.003138, 18.883789], [2.185212, 7.454311, 19.687209], [0.733886, 1.171373, 20.345717], [2.189453, 3.589246, 20.954049], [0.733886, 5.998353, 21.716088], [2.180028, 8.441405, 22.38679], [0.733886, 1.27585, 0.339325], [2.194761, 3.696128, 1.006731], [0.733886, 6.117607, 1.768708], [2.179592, 8.544806, 2.390515], [0.733886, 2.269204, 3.057732], [2.189841, 4.708325, 3.825187], [0.733886, 7.057723, 4.576085], [2.18012, 0.77177, 5.141815], [2.188533, 6.57137, 17.006372], [0.733886, 2.237484, 15.772588], [2.190836, 4.59732, 15.106273], [0.733886, 7.072717, 14.604022], [2.188992, 0.669253, 13.898438], [0.733886, 3.095275, 13.059197], [2.187844, 5.593995, 12.441585], [0.733886, 8.039943, 11.835004], [2.182824, 1.671041, 11.008117], [0.733886, 4.107575, 10.385287], [2.182258, 6.627073, 9.78371], [0.733886, 9.012741, 8.931186], [2.17205, 2.595508, 8.19323], [0.733886, 5.11102, 7.717719], [2.193325, 7.487338, 7.009346], [0.733886, 3.172132, 5.761127], [3.650136, 8.944739, 17.62276], [5.108367, 2.644502, 18.182228], [3.647535, 4.996668, 18.863178], [5.108367, 7.447439, 19.674747], [3.645549, 1.157643, 20.327203], [5.108367, 3.577383, 20.918913], [3.642686, 5.99932, 21.67565], [5.108367, 8.433415, 22.362425], [3.63972, 1.252387, 0.30071], [5.108367, 3.648749, 0.899281], [3.625214, 6.13698, 1.694676], [5.108367, 8.531917, 2.348076], [3.621385, 2.202928, 3.02342], [5.108367, 4.577503, 3.513776], [3.617864, 7.106696, 4.504611], [5.108367, 0.791643, 5.079915], [5.108367, 6.564855, 16.998932], [3.646974, 2.230564, 15.778726], [5.108367, 4.591133, 15.102835], [3.647733, 7.065647, 14.601678], [5.108367, 0.661688, 13.908326], [3.648605, 3.078957, 13.079618], [5.108367, 5.60088, 12.449445], [3.649256, 8.040306, 11.835912], [5.108367, 1.665556, 11.020313], [3.650569, 4.088254, 10.444097], [5.108367, 6.618352, 9.780726], [3.631034, 9.041743, 8.971345], [5.108367, 2.594497, 8.20274], [3.565915, 5.083432, 7.844525], [5.108367, 7.641326, 7.076696], [3.614948, 3.139731, 5.765306], [6.566598, 8.944739, 17.62276], [8.026878, 2.647578, 18.192563], [6.569198, 4.996668, 18.863178], [8.031521, 7.454311, 19.687209], [6.571184, 1.157643, 20.327203], [8.02728, 3.589246, 20.954049], [6.574047, 5.99932, 21.67565], [8.036705, 8.441405, 22.38679], [6.577013, 1.252387, 0.30071], [8.021972, 3.696128, 1.006731], [6.591519, 6.13698, 1.694676], [8.037141, 8.544806, 2.390515], [6.595348, 2.202928, 3.02342], [8.026892, 4.708325, 3.825187], [6.598869, 7.106696, 4.504611], [8.036613, 0.77177, 5.141815], [8.0282, 6.57137, 17.006372], [6.569759, 2.230564, 15.778726], [8.025897, 4.59732, 15.106273], [6.569001, 7.065647, 14.601678], [8.027741, 0.669253, 13.898438], [6.568128, 3.078957, 13.079618], [8.028889, 5.593995, 12.441585], [6.567477, 8.040306, 11.835912], [8.033909, 1.671041, 11.008117], [6.566164, 4.088254, 10.444097], [8.034475, 6.627073, 9.78371], [6.585699, 9.041743, 8.971345], [8.044683, 2.595508, 8.19323], [6.650818, 5.083432, 7.844525], [8.023408, 7.487338, 7.009346], [6.601786, 3.139731, 5.765306], [5.108367, 5.371169, 5.846776]]}}, {"cell": "clean Σ11(113) tilt boundary", "k_mesh": [4, 4, 2], "energy_eV": -1263695.1050534805, "stress_GPa": [[1.6013, 0.0228, -0.0602], [0.0228, 1.009, -0.0839], [-0.0602, -0.0839, 0.1366]], "total_site_moment_bohr_magnetons": 0.0, "start_made_by": "relaxation in the learned potential PET-OMat", "start_angstrom": {"symbols": ["Au", "Au", "Au", "Au", "Au", "Au", "Au", "Au", "Au", "Au", "Au", "Au", "Au", "Au", "Au", "Au", "Au", "Au", "Au", "Au", "Au", "Au", "Au", "Au", "Au", "Au", "Au", "Au", "Au", "Au", "Au", "Au", "Au", "Au", "Au", "Au", "Au", "Au", "Au", "Au", "Au", "Au", "Au", "Au", "Au", "Au", "Au", "Au", "Au", "Au", "Au", "Au", "Au", "Au", "Au", "Au", "Au", "Au", "Au", "Au", "Au", "Au", "Au", "Au", "Au", "Au", "Au", "Au", "Au", "Au", "Au", "Au", "Au", "Au", "Au", "Au", "Au", "Au", "Au", "Au", "Au", "Au", "Au", "Au", "Au", "Au", "Au", "Au", "Au", "Au", "Au", "Au", "Au", "Au", "Au", "Au"], "cell": [[8.748961, 0.0, -0.0], [0.0, 9.672341, 0.0], [-1.45816, 0.322411, 20.203903]], "positions": [[1.474496, 0.889188, 15.903014], [1.472455, 3.501271, 17.052538], [0.012107, 1.27836, 18.371809], [0.009896, 3.880504, 19.562474], [2.925532, 1.340649, 0.649553], [2.923322, 3.942793, 1.840217], [1.462973, 1.719882, 3.159488], [1.460933, 4.331966, 4.309012], [0.013176, 3.117841, 14.535569], [1.46879, 0.89803, 13.159774], [1.469209, 3.515287, 12.022887], [0.009664, 1.307419, 10.686783], [2.925765, 3.913735, 9.525243], [1.46622, 1.705866, 8.18914], [1.466639, 4.323123, 7.052253], [2.922253, 2.103312, 5.676458], [2.932656, 5.725358, 15.903014], [2.930615, 8.337442, 17.052538], [1.470267, 6.114531, 18.371809], [1.468057, 8.716675, 19.562474], [4.383692, 6.17682, 0.649553], [4.381482, 8.778964, 1.840217], [2.921134, 6.556053, 3.159488], [2.919093, 9.168136, 4.309012], [1.471336, 7.954012, 14.535569], [2.92695, 5.734201, 13.159774], [2.927369, 8.351458, 12.022887], [1.467824, 6.143589, 10.686783], [4.383925, 8.749905, 9.525243], [2.92438, 6.542037, 8.18914], [2.924799, 9.159294, 7.052253], [4.380413, 6.939483, 5.676458], [4.390816, 0.889188, 15.903014], [4.388776, 3.501271, 17.052538], [2.928428, 1.27836, 18.371809], [2.926217, 3.880504, 19.562474], [5.841853, 1.340649, 0.649553], [5.839642, 3.942793, 1.840217], [4.379294, 1.719882, 3.159488], [4.377253, 4.331966, 4.309012], [2.929496, 3.117841, 14.535569], [4.38511, 0.89803, 13.159774], [4.385529, 3.515287, 12.022887], [2.925984, 1.307419, 10.686783], [5.842086, 3.913735, 9.525243], [4.382541, 1.705866, 8.18914], [4.382959, 4.323123, 7.052253], [5.838574, 2.103312, 5.676458], [5.848977, 5.725358, 15.903014], [5.846936, 8.337442, 17.052538], [4.386588, 6.114531, 18.371809], [4.384377, 8.716675, 19.562474], [7.300013, 6.17682, 0.649553], [7.297802, 8.778964, 1.840217], [5.837454, 6.556053, 3.159488], [5.835413, 9.168136, 4.309012], [4.387656, 7.954012, 14.535569], [5.84327, 5.734201, 13.159774], [5.843689, 8.351458, 12.022887], [4.384144, 6.143589, 10.686783], [7.300246, 8.749905, 9.525243], [5.840701, 6.542037, 8.18914], [5.84112, 9.159294, 7.052253], [7.296734, 6.939483, 5.676458], [7.307137, 0.889188, 15.903014], [7.305096, 3.501271, 17.052538], [5.844748, 1.27836, 18.371809], [5.842537, 3.880504, 19.562474], [0.009212, 1.340649, 0.649553], [0.007001, 3.942793, 1.840217], [7.295614, 1.719882, 3.159488], [7.293574, 4.331966, 4.309012], [5.845817, 3.117841, 14.535569], [7.301431, 0.89803, 13.159774], [7.30185, 3.515287, 12.022887], [5.842305, 1.307419, 10.686783], [0.009445, 3.913735, 9.525243], [7.298861, 1.705866, 8.18914], [7.29928, 4.323123, 7.052253], [0.005933, 2.103312, 5.676458], [0.016336, 5.725358, 15.903014], [0.014295, 8.337442, 17.052538], [7.302908, 6.114531, 18.371809], [7.300698, 8.716675, 19.562474], [1.467372, 6.17682, 0.649553], [1.465161, 8.778964, 1.840217], [0.004813, 6.556053, 3.159488], [0.002772, 9.168136, 4.309012], [7.303977, 7.954012, 14.535569], [0.010629, 5.734201, 13.159774], [0.011048, 8.351458, 12.022887], [7.300465, 6.143589, 10.686783], [1.467605, 8.749905, 9.525243], [0.00806, 6.542037, 8.18914], [0.008479, 9.159294, 7.052253], [1.464093, 6.939483, 5.676458]]}, "relaxed_by_dft_angstrom": {"symbols": ["Au", "Au", "Au", "Au", "Au", "Au", "Au", "Au", "Au", "Au", "Au", "Au", "Au", "Au", "Au", "Au", "Au", "Au", "Au", "Au", "Au", "Au", "Au", "Au", "Au", "Au", "Au", "Au", "Au", "Au", "Au", "Au", "Au", "Au", "Au", "Au", "Au", "Au", "Au", "Au", "Au", "Au", "Au", "Au", "Au", "Au", "Au", "Au", "Au", "Au", "Au", "Au", "Au", "Au", "Au", "Au", "Au", "Au", "Au", "Au", "Au", "Au", "Au", "Au", "Au", "Au", "Au", "Au", "Au", "Au", "Au", "Au", "Au", "Au", "Au", "Au", "Au", "Au", "Au", "Au", "Au", "Au", "Au", "Au", "Au", "Au", "Au", "Au", "Au", "Au", "Au", "Au", "Au", "Au", "Au", "Au"], "cell": [[8.748961, 0.0, 0.0], [0.0, 9.672341, 0.0], [-1.45816, 0.322411, 20.203903]], "positions": [[1.462733, 0.82337, 15.901835], [1.465332, 3.448402, 17.048125], [0.008065, 1.247848, 18.374719], [0.009498, 3.867455, 19.557189], [2.92593, 1.353698, 0.654838], [2.927363, 3.973306, 1.837307], [1.470097, 1.772751, 3.163901], [1.472696, 4.397784, 4.310191], [0.010022, 3.039723, 14.536268], [1.473554, 0.843399, 13.15572], [1.470501, 3.47619, 12.028495], [0.010741, 1.298794, 10.679949], [2.924688, 3.92236, 9.532078], [1.464928, 1.744964, 8.183531], [1.461875, 4.377754, 7.056307], [2.925407, 2.181431, 5.675758], [2.920893, 5.65954, 15.901835], [2.923492, 8.284573, 17.048125], [1.466226, 6.084018, 18.374719], [1.467659, 8.703626, 19.557189], [4.384091, 6.189869, 0.654838], [4.385524, 8.809476, 1.837307], [2.928257, 6.608922, 3.163901], [2.930856, 9.233954, 4.310191], [1.468182, 7.875893, 14.536268], [2.931714, 5.67957, 13.15572], [2.928662, 8.31236, 12.028495], [1.468901, 6.134964, 10.679949], [4.382848, 8.75853, 9.532078], [2.923088, 6.581134, 8.183531], [2.920035, 9.213925, 7.056307], [4.383567, 7.017601, 5.675758], [4.379053, 0.82337, 15.901835], [4.381652, 3.448402, 17.048125], [2.924386, 1.247848, 18.374719], [2.925819, 3.867455, 19.557189], [5.842251, 1.353698, 0.654838], [5.843684, 3.973306, 1.837307], [4.386417, 1.772751, 3.163901], [4.389017, 4.397784, 4.310191], [2.926343, 3.039723, 14.536268], [4.389874, 0.843399, 13.15572], [4.386822, 3.47619, 12.028495], [2.927061, 1.298794, 10.679949], [5.841008, 3.92236, 9.532078], [4.381248, 1.744964, 8.183531], [4.378195, 4.377754, 7.056307], [5.841727, 2.181431, 5.675758], [5.837213, 5.65954, 15.901835], [5.839812, 8.284573, 17.048125], [4.382546, 6.084018, 18.374719], [4.383979, 8.703626, 19.557189], [7.300411, 6.189869, 0.654838], [7.301844, 8.809476, 1.837307], [5.844578, 6.608922, 3.163901], [5.847177, 9.233954, 4.310191], [4.384503, 7.875893, 14.536268], [5.848035, 5.67957, 13.15572], [5.844982, 8.31236, 12.028495], [4.385221, 6.134964, 10.679949], [7.299168, 8.75853, 9.532078], [5.839408, 6.581134, 8.183531], [5.836355, 9.213925, 7.056307], [7.299887, 7.017601, 5.675758], [7.295373, 0.82337, 15.901835], [7.297973, 3.448402, 17.048125], [5.840706, 1.247848, 18.374719], [5.842139, 3.867455, 19.557189], [0.00961, 1.353698, 0.654838], [0.011043, 3.973306, 1.837307], [7.302738, 1.772751, 3.163901], [7.305337, 4.397784, 4.310191], [5.842663, 3.039723, 14.536268], [7.306195, 0.843399, 13.15572], [7.303142, 3.47619, 12.028495], [5.843382, 1.298794, 10.679949], [0.008368, 3.92236, 9.532078], [7.297568, 1.744964, 8.183531], [7.294516, 4.377754, 7.056307], [0.009086, 2.181431, 5.675758], [0.004572, 5.65954, 15.901835], [0.007172, 8.284573, 17.048125], [7.298866, 6.084018, 18.374719], [7.300299, 8.703626, 19.557189], [1.46777, 6.189869, 0.654838], [1.469203, 8.809476, 1.837307], [0.011937, 6.608922, 3.163901], [0.014536, 9.233954, 4.310191], [7.300823, 7.875893, 14.536268], [0.015394, 5.67957, 13.15572], [0.012341, 8.31236, 12.028495], [7.301542, 6.134964, 10.679949], [1.466528, 8.75853, 9.532078], [0.006767, 6.581134, 8.183531], [0.003715, 9.213925, 7.056307], [1.467247, 7.017601, 5.675758]]}}, {"cell": "Σ11(113) tilt boundary with one Ga", "site": "in place of one Au, 0.1 Å from site 1, with like sites only 2.75 Å apart, 11 neighbours at 2.59–3.07 Å and the next at 3.96", "energy_from_the_grain_eV": -0.19, "k_mesh": [4, 4, 2], "energy_eV": -1254322.1793099232, "stress_GPa": [[1.7552, 0.0257, -0.0376], [0.0257, 1.1488, -0.0521], [-0.0376, -0.0521, 0.2907]], "total_site_moment_bohr_magnetons": 0.0, "start_made_by": "relaxation in the learned potential PET-OMat", "start_angstrom": {"symbols": ["Au", "Au", "Au", "Au", "Au", "Au", "Au", "Au", "Au", "Au", "Au", "Au", "Au", "Au", "Au", "Au", "Au", "Au", "Au", "Au", "Au", "Au", "Au", "Au", "Au", "Au", "Au", "Au", "Au", "Au", "Au", "Au", "Au", "Au", "Au", "Au", "Au", "Au", "Au", "Au", "Au", "Au", "Au", "Au", "Au", "Au", "Ga", "Au", "Au", "Au", "Au", "Au", "Au", "Au", "Au", "Au", "Au", "Au", "Au", "Au", "Au", "Au", "Au", "Au", "Au", "Au", "Au", "Au", "Au", "Au", "Au", "Au", "Au", "Au", "Au", "Au", "Au", "Au", "Au", "Au", "Au", "Au", "Au", "Au", "Au", "Au", "Au", "Au", "Au", "Au", "Au", "Au", "Au", "Au", "Au", "Au"], "cell": [[8.748961, 0.0, 0.0], [0.0, 9.672341, 0.0], [-1.45816, 0.322411, 20.203903]], "positions": [[1.463351, 0.819016, 15.904374], [1.464439, 3.446154, 17.059088], [0.009692, 1.251304, 18.377756], [0.014039, 3.873644, 19.569706], [2.927471, 1.372255, 0.662556], [2.949423, 3.988072, 1.891336], [1.467801, 1.790861, 3.156743], [1.463217, 4.41596, 4.30938], [0.008797, 3.030128, 14.544971], [1.473028, 0.836193, 13.155921], [1.476348, 3.468061, 12.030917], [0.013217, 1.297821, 10.691362], [2.931164, 3.92736, 9.508505], [1.457921, 1.729534, 8.19435], [1.499201, 4.368882, 7.046414], [2.902675, 2.160252, 5.676766], [2.916516, 5.652843, 15.906352], [2.923001, 8.281089, 17.050582], [1.466538, 6.084274, 18.381581], [1.470282, 8.710083, 19.558706], [4.383262, 6.196822, 0.667157], [4.386028, 8.826579, 1.837168], [2.942156, 6.60212, 3.179314], [2.927351, 9.246816, 4.297576], [1.466989, 7.869233, 14.538822], [2.932613, 5.675746, 13.158196], [2.930253, 8.31125, 12.026874], [1.474807, 6.123655, 10.676973], [4.386167, 8.757031, 9.52333], [2.936284, 6.57027, 8.157702], [2.929765, 9.230943, 7.064396], [4.387246, 7.083921, 5.67516], [4.378393, 0.818509, 15.903036], [4.378253, 3.445171, 17.056379], [2.925169, 1.254262, 18.380313], [2.925811, 3.876564, 19.580969], [5.839886, 1.372743, 0.662481], [5.820789, 3.988667, 1.889625], [4.386738, 1.815264, 3.181236], [4.38464, 4.413663, 4.554321], [2.925682, 3.035706, 14.537509], [4.388669, 0.841311, 13.155053], [4.388956, 3.473268, 12.018098], [2.938474, 1.295209, 10.668699], [5.845673, 3.927795, 9.510385], [4.384371, 1.829982, 8.138211], [4.38807, 4.442285, 7.157381], [5.861895, 2.168839, 5.67756], [5.83241, 5.652779, 15.906407], [5.83888, 8.279021, 17.052707], [4.380618, 6.083854, 18.38183], [4.38333, 8.710284, 19.55878], [7.291647, 6.192067, 0.663615], [7.299126, 8.820323, 1.832291], [5.832383, 6.604686, 3.178655], [5.850844, 9.25041, 4.297252], [4.383329, 7.870309, 14.537234], [5.853131, 5.675582, 13.157681], [5.846427, 8.311295, 12.026219], [4.389629, 6.137608, 10.69059], [7.30544, 8.748151, 9.535733], [5.837982, 6.572483, 8.158522], [5.834508, 9.233905, 7.062929], [7.312955, 7.041091, 5.665954], [7.293572, 0.816832, 15.904426], [7.293658, 3.443686, 17.049658], [5.840083, 1.251137, 18.377523], [5.837922, 3.874001, 19.568823], [0.008993, 1.363963, 0.651318], [0.010615, 3.989584, 1.835049], [7.306078, 1.792246, 3.15713], [7.308847, 4.417853, 4.308855], [5.836634, 3.034715, 14.5335], [7.30487, 0.836455, 13.155773], [7.303687, 3.469373, 12.031117], [5.83736, 1.295537, 10.668838], [0.014376, 3.914726, 9.526651], [7.311027, 1.730999, 8.19325], [7.268667, 4.371767, 7.04717], [0.008885, 2.202713, 5.679427], [-0.001051, 5.652909, 15.906477], [0.006176, 8.280049, 17.051922], [7.298753, 6.079844, 18.3844], [7.301917, 8.70402, 19.559602], [1.475456, 6.191426, 0.665236], [1.472811, 8.819621, 1.832351], [0.012569, 6.634638, 3.152998], [0.014972, 9.260752, 4.307339], [7.298888, 7.869043, 14.538652], [0.018776, 5.66791, 13.15812], [0.013776, 8.298112, 12.030291], [7.306276, 6.124463, 10.676271], [1.466926, 8.747179, 9.535944], [0.01337, 6.563248, 8.177025], [0.007197, 9.206474, 7.056857], [1.459044, 7.039063, 5.666357]]}, "relaxed_by_dft_angstrom": {"symbols": ["Au", "Au", "Au", "Au", "Au", "Au", "Au", "Au", "Au", "Au", "Au", "Au", "Au", "Au", "Au", "Au", "Au", "Au", "Au", "Au", "Au", "Au", "Au", "Au", "Au", "Au", "Au", "Au", "Au", "Au", "Au", "Au", "Au", "Au", "Au", "Au", "Au", "Au", "Au", "Au", "Au", "Au", "Au", "Au", "Au", "Au", "Ga", "Au", "Au", "Au", "Au", "Au", "Au", "Au", "Au", "Au", "Au", "Au", "Au", "Au", "Au", "Au", "Au", "Au", "Au", "Au", "Au", "Au", "Au", "Au", "Au", "Au", "Au", "Au", "Au", "Au", "Au", "Au", "Au", "Au", "Au", "Au", "Au", "Au", "Au", "Au", "Au", "Au", "Au", "Au", "Au", "Au", "Au", "Au", "Au", "Au"], "cell": [[8.748961, 0.0, 0.0], [0.0, 9.672341, 0.0], [-1.45816, 0.322411, 20.203903]], "positions": [[1.464327, 0.818775, 15.905622], [1.464976, 3.444338, 17.057696], [0.00812, 1.247254, 18.381326], [0.011093, 3.874454, 19.570446], [2.92633, 1.370169, 0.661223], [2.945956, 3.991306, 1.884765], [1.470174, 1.793105, 3.159907], [1.472935, 4.419826, 4.315679], [0.009544, 3.036057, 14.54341], [1.473253, 0.840884, 13.1573], [1.477359, 3.472555, 12.023685], [0.012579, 1.299607, 10.69106], [2.933363, 3.936012, 9.494733], [1.461206, 1.732861, 8.194063], [1.485783, 4.369979, 7.052906], [2.906739, 2.162561, 5.679436], [2.919758, 5.651536, 15.907149], [2.923904, 8.280693, 17.049979], [1.46438, 6.083712, 18.376312], [1.46825, 8.707057, 19.562266], [4.384153, 6.195357, 0.659288], [4.385449, 8.822126, 1.840669], [2.941294, 6.605253, 3.172962], [2.927998, 9.249415, 4.304834], [1.468197, 7.869179, 14.534252], [2.932194, 5.673872, 13.159755], [2.928535, 8.315268, 12.027855], [1.476659, 6.133114, 10.677975], [4.385398, 8.755085, 9.529443], [2.945344, 6.553582, 8.150353], [2.93334, 9.223358, 7.070096], [4.386492, 7.065744, 5.669301], [4.379327, 0.818247, 15.90372], [4.379505, 3.442807, 17.058017], [2.923464, 1.251479, 18.381082], [2.923882, 3.876465, 19.579181], [5.840052, 1.370658, 0.662747], [5.823133, 3.991381, 1.889759], [4.385183, 1.809008, 3.176649], [4.387918, 4.413817, 4.53282], [2.926498, 3.037297, 14.533524], [4.390562, 0.841795, 13.154176], [4.389198, 3.472702, 12.011299], [2.935323, 1.303834, 10.667685], [5.83933, 3.935891, 9.498941], [4.38548, 1.830143, 8.134746], [4.388583, 4.429764, 7.123607], [5.864647, 2.161203, 5.679412], [5.836411, 5.65008, 15.908473], [5.838649, 8.279142, 17.052364], [4.381017, 6.083137, 18.378323], [4.38123, 8.708122, 19.562823], [7.294125, 6.191695, 0.662284], [7.297906, 8.817839, 1.838012], [5.83282, 6.604369, 3.175429], [5.847428, 9.249457, 4.305383], [4.386152, 7.869971, 14.535298], [5.853099, 5.672279, 13.160404], [5.848157, 8.314395, 12.027659], [4.387657, 6.139115, 10.699431], [7.299624, 8.752808, 9.533676], [5.827151, 6.55742, 8.154798], [5.833307, 9.223801, 7.071368], [7.312892, 7.045224, 5.670108], [7.293671, 0.816686, 15.907503], [7.295863, 3.440966, 17.058222], [5.838024, 1.247686, 18.382114], [5.836219, 3.873908, 19.573625], [0.009118, 1.361119, 0.655887], [0.01104, 3.986447, 1.839968], [7.301734, 1.792283, 3.160316], [7.309196, 4.419059, 4.317937], [5.841081, 3.03557, 14.535928], [7.307101, 0.840234, 13.158848], [7.299571, 3.47167, 12.025547], [5.83815, 1.301525, 10.668324], [0.011656, 3.922795, 9.535673], [7.308392, 1.732941, 8.195708], [7.276276, 4.370508, 7.055431], [0.010834, 2.192399, 5.679641], [9.1e-05, 5.652363, 15.904529], [0.007369, 8.280236, 17.04983], [7.297489, 6.082099, 18.382234], [7.299252, 8.702639, 19.563644], [1.473132, 6.192742, 0.661523], [1.472805, 8.818631, 1.837806], [0.012132, 6.62892, 3.158014], [0.013394, 9.261245, 4.306582], [7.301049, 7.868665, 14.536017], [0.019293, 5.669422, 13.154027], [0.013592, 8.306482, 12.025579], [7.30004, 6.131803, 10.680133], [1.473612, 8.753388, 9.532448], [0.011583, 6.576787, 8.185581], [0.008715, 9.209383, 7.060108], [1.460018, 7.04555, 5.668372]]}}, {"cell": "Σ11(113) tilt boundary with one Ga", "site": "in place of one Au, 0.1 Å from site 2, with like sites only 2.92 Å apart, 12 neighbours at 2.75–3.04 Å and the next at 4.09", "energy_from_the_grain_eV": -0.036, "k_mesh": [4, 4, 2], "energy_eV": -1254322.025665263, "stress_GPa": [[1.7815, 0.0268, -0.0379], [0.0268, 1.1203, -0.0364], [-0.0379, -0.0364, 0.2463]], "total_site_moment_bohr_magnetons": 0.0, "start_made_by": "relaxation in the learned potential PET-OMat", "start_angstrom": {"symbols": ["Au", "Au", "Au", "Au", "Au", "Au", "Au", "Au", "Au", "Au", "Au", "Au", "Au", "Au", "Au", "Au", "Au", "Au", "Au", "Au", "Au", "Au", "Au", "Au", "Au", "Au", "Au", "Au", "Au", "Au", "Au", "Au", "Au", "Au", "Au", "Au", "Au", "Au", "Au", "Au", "Au", "Au", "Au", "Au", "Au", "Au", "Au", "Au", "Au", "Au", "Au", "Au", "Au", "Au", "Au", "Au", "Au", "Au", "Ga", "Au", "Au", "Au", "Au", "Au", "Au", "Au", "Au", "Au", "Au", "Au", "Au", "Au", "Au", "Au", "Au", "Au", "Au", "Au", "Au", "Au", "Au", "Au", "Au", "Au", "Au", "Au", "Au", "Au", "Au", "Au", "Au", "Au", "Au", "Au", "Au", "Au"], "cell": [[8.748961, 0.0, 0.0], [0.0, 9.672341, 0.0], [-1.45816, 0.322411, 20.203903]], "positions": [[1.462266, 0.8115, 15.902114], [1.463304, 3.439725, 17.055884], [0.005726, 1.247199, 18.376138], [0.007186, 3.870626, 19.560874], [2.923781, 1.361298, 0.657582], [2.926259, 3.984126, 1.840295], [1.468872, 1.785222, 3.170311], [1.472683, 4.411093, 4.31508], [0.013105, 3.013091, 14.542425], [1.474135, 0.808807, 13.15176], [1.47646, 3.451452, 12.03359], [0.021051, 1.310971, 10.678193], [2.92901, 3.932065, 9.537183], [1.470093, 1.758202, 8.178856], [1.465331, 4.400015, 7.061696], [2.927145, 2.196294, 5.681215], [2.914169, 5.649999, 15.91021], [2.917556, 8.279394, 17.058912], [1.466327, 6.08336, 18.381863], [1.468694, 8.711039, 19.571732], [4.383919, 6.198332, 0.659], [4.386471, 8.82124, 1.848081], [2.926298, 6.623349, 3.171675], [2.926109, 9.248243, 4.321452], [1.465622, 7.85549, 14.534526], [2.930697, 5.645042, 13.166775], [2.955541, 8.28646, 12.032967], [1.475001, 6.13686, 10.692379], [4.40655, 8.77121, 9.577176], [2.92926, 6.600307, 8.198135], [2.925502, 9.228659, 7.072411], [4.380688, 7.035261, 5.680313], [4.376977, 0.808702, 15.895328], [4.380204, 3.438211, 17.044515], [2.926935, 1.24737, 18.375509], [2.927249, 3.870696, 19.560563], [5.841377, 1.361048, 0.656804], [5.844255, 3.985007, 1.83885], [4.38457, 1.786016, 3.167514], [4.389108, 4.413249, 4.311529], [2.925123, 3.011867, 14.540595], [4.408599, 0.796312, 13.134446], [4.404856, 3.477094, 12.050331], [2.9249, 1.312056, 10.67877], [5.846958, 3.953511, 9.531938], [4.386013, 1.764685, 8.190129], [4.378037, 4.394605, 7.057894], [5.841474, 2.199361, 5.679413], [5.83173, 5.638956, 15.88285], [5.838672, 8.271867, 17.051895], [4.384918, 6.08111, 18.371439], [4.385112, 8.705784, 19.560588], [7.300667, 6.198437, 0.655766], [7.299294, 8.821224, 1.845591], [5.844888, 6.625861, 3.166774], [5.843148, 9.249766, 4.326108], [4.381201, 7.865174, 14.537662], [5.855283, 5.767853, 13.125606], [5.84736, 8.331253, 12.060117], [4.393197, 6.142829, 10.683361], [7.281718, 8.768935, 9.575032], [5.842258, 6.600505, 8.169755], [5.841203, 9.237668, 7.074248], [7.302271, 7.035493, 5.679376], [7.295843, 0.809693, 15.896379], [7.294567, 3.43799, 17.045674], [5.840838, 1.244797, 18.371273], [5.84226, 3.869621, 19.557117], [0.006674, 1.361062, 0.658434], [0.010594, 3.984848, 1.840693], [7.300727, 1.786255, 3.168573], [7.304145, 4.414496, 4.311286], [5.842684, 3.024902, 14.533217], [7.289662, 0.79973, 13.135883], [7.298435, 3.47967, 12.051203], [5.848141, 1.328157, 10.678119], [0.018147, 3.93012, 9.536047], [7.302671, 1.765191, 8.189367], [7.300559, 4.394846, 7.057633], [0.008569, 2.197384, 5.681218], [-0.001079, 5.650126, 15.911082], [0.011254, 8.279545, 17.0595], [7.295741, 6.080808, 18.372388], [7.300129, 8.706612, 19.561326], [1.467412, 6.198884, 0.658756], [1.465254, 8.820951, 1.847658], [0.013683, 6.624318, 3.170363], [0.009721, 9.249346, 4.32253], [7.298739, 7.867146, 14.539152], [0.032775, 5.64727, 13.16752], [-0.016414, 8.287109, 12.033153], [7.306986, 6.139656, 10.681221], [1.470149, 8.764873, 9.547009], [0.008257, 6.599769, 8.197102], [0.008297, 9.228449, 7.072782], [1.466503, 7.033547, 5.691293]]}, "relaxed_by_dft_angstrom": {"symbols": ["Au", "Au", "Au", "Au", "Au", "Au", "Au", "Au", "Au", "Au", "Au", "Au", "Au", "Au", "Au", "Au", "Au", "Au", "Au", "Au", "Au", "Au", "Au", "Au", "Au", "Au", "Au", "Au", "Au", "Au", "Au", "Au", "Au", "Au", "Au", "Au", "Au", "Au", "Au", "Au", "Au", "Au", "Au", "Au", "Au", "Au", "Au", "Au", "Au", "Au", "Au", "Au", "Au", "Au", "Au", "Au", "Au", "Au", "Ga", "Au", "Au", "Au", "Au", "Au", "Au", "Au", "Au", "Au", "Au", "Au", "Au", "Au", "Au", "Au", "Au", "Au", "Au", "Au", "Au", "Au", "Au", "Au", "Au", "Au", "Au", "Au", "Au", "Au", "Au", "Au", "Au", "Au", "Au", "Au", "Au", "Au"], "cell": [[8.748961, 0.0, 0.0], [0.0, 9.672341, 0.0], [-1.45816, 0.322411, 20.203903]], "positions": [[1.464039, 0.810647, 15.898398], [1.464339, 3.436606, 17.047185], [0.00632, 1.245694, 18.372922], [0.006324, 3.869026, 19.560348], [2.924128, 1.358311, 0.654935], [2.924703, 3.982121, 1.843281], [1.469564, 1.7881, 3.169888], [1.470575, 4.417589, 4.319115], [0.012154, 3.019317, 14.53079], [1.476768, 0.821966, 13.148977], [1.473604, 3.46241, 12.028179], [0.01662, 1.309312, 10.681305], [2.929955, 3.930192, 9.538662], [1.468166, 1.750849, 8.183136], [1.468509, 4.393004, 7.067224], [2.927969, 2.192881, 5.680761], [2.919882, 5.648034, 15.910157], [2.9198, 8.278062, 17.060657], [1.462885, 6.078813, 18.37933], [1.465622, 8.706269, 19.568753], [4.381003, 6.196015, 0.658252], [4.387479, 8.822208, 1.846649], [2.925014, 6.628579, 3.170322], [2.933642, 9.253254, 4.318887], [1.468388, 7.865402, 14.536288], [2.927288, 5.657942, 13.165215], [2.955629, 8.292883, 12.029451], [1.472476, 6.13531, 10.688498], [4.409133, 8.764577, 9.580301], [2.931864, 6.5959, 8.197487], [2.924902, 9.221959, 7.071928], [4.384441, 7.035949, 5.68076], [4.375506, 0.815784, 15.89228], [4.381937, 3.43821, 17.047843], [2.92409, 1.246059, 18.374545], [2.92301, 3.869034, 19.561021], [5.842327, 1.359969, 0.6529], [5.842546, 3.985799, 1.839875], [4.387389, 1.790913, 3.164949], [4.387405, 4.419603, 4.313859], [2.929325, 3.017845, 14.530438], [4.420268, 0.787599, 13.128145], [4.398913, 3.480335, 12.045493], [2.927018, 1.308461, 10.680709], [5.845029, 3.950909, 9.531233], [4.382732, 1.756492, 8.190144], [4.379077, 4.388267, 7.060782], [5.843777, 2.20113, 5.680735], [5.835177, 5.638485, 15.884928], [5.839261, 8.275277, 17.052107], [4.383311, 6.079007, 18.373854], [4.382473, 8.70307, 19.563216], [7.300326, 6.194544, 0.65703], [7.300713, 8.821546, 1.844152], [5.843494, 6.629383, 3.1668], [5.849036, 9.255881, 4.326725], [4.38124, 7.871261, 14.54547], [5.850898, 5.768404, 13.129068], [5.84769, 8.318715, 12.097226], [4.394753, 6.149807, 10.687485], [7.278632, 8.76563, 9.584848], [5.844596, 6.594056, 8.174074], [5.839128, 9.230189, 7.078924], [7.30469, 7.033757, 5.679839], [7.300437, 0.816078, 15.892248], [7.296143, 3.438954, 17.046134], [5.840112, 1.240247, 18.368028], [5.839789, 3.865788, 19.558897], [0.008341, 1.359733, 0.653018], [0.010505, 3.982419, 1.842738], [7.301977, 1.790484, 3.164865], [7.303094, 4.418371, 4.314082], [5.844237, 3.025701, 14.528083], [7.283865, 0.792902, 13.128449], [7.295921, 3.48115, 12.046516], [5.845097, 1.331935, 10.672687], [0.010765, 3.930023, 9.539231], [7.302682, 1.755467, 8.190921], [7.305782, 4.387016, 7.060857], [0.011363, 2.19304, 5.681463], [0.00254, 5.649654, 15.908772], [0.00897, 8.278892, 17.058222], [7.293228, 6.079371, 18.371565], [7.298483, 8.703446, 19.562424], [1.46583, 6.195795, 0.657752], [1.466535, 8.822555, 1.846017], [0.013435, 6.627081, 3.168398], [0.012328, 9.253152, 4.320279], [7.301077, 7.875681, 14.542776], [0.024915, 5.658082, 13.1648], [-0.009254, 8.293622, 12.033553], [7.29934, 6.149634, 10.688186], [1.468983, 8.764083, 9.542921], [0.006386, 6.594869, 8.19828], [0.00513, 9.221107, 7.073741], [1.469299, 7.034674, 5.691409]]}}, {"cell": "Σ11(113) tilt boundary with one Ga", "site": "in place of one Au, 0.0 Å from site 3, with like sites only 2.92 Å apart, 12 neighbours at 2.87–3.03 Å and the next at 4.13", "energy_from_the_grain_eV": 0.021, "k_mesh": [4, 4, 2], "energy_eV": -1254321.9691147876, "stress_GPa": [[1.8027, 0.0205, -0.052], [0.0205, 1.0396, -0.0404], [-0.052, -0.0404, 0.1257]], "total_site_moment_bohr_magnetons": 0.0, "start_made_by": "relaxation in the learned potential PET-OMat", "start_angstrom": {"symbols": ["Au", "Au", "Au", "Au", "Au", "Au", "Au", "Au", "Au", "Au", "Au", "Au", "Au", "Au", "Au", "Au", "Au", "Au", "Au", "Au", "Au", "Au", "Au", "Au", "Au", "Au", "Au", "Au", "Au", "Au", "Au", "Ga", "Au", "Au", "Au", "Au", "Au", "Au", "Au", "Au", "Au", "Au", "Au", "Au", "Au", "Au", "Au", "Au", "Au", "Au", "Au", "Au", "Au", "Au", "Au", "Au", "Au", "Au", "Au", "Au", "Au", "Au", "Au", "Au", "Au", "Au", "Au", "Au", "Au", "Au", "Au", "Au", "Au", "Au", "Au", "Au", "Au", "Au", "Au", "Au", "Au", "Au", "Au", "Au", "Au", "Au", "Au", "Au", "Au", "Au", "Au", "Au", "Au", "Au", "Au", "Au"], "cell": [[8.748961, 0.0, 0.0], [0.0, 9.672341, 0.0], [-1.45816, 0.322411, 20.203903]], "positions": [[1.455373, 0.817298, 15.908236], [1.460695, 3.442873, 17.053953], [0.000485, 1.24681, 18.380951], [0.006708, 3.870767, 19.561845], [2.913569, 1.36372, 0.660862], [2.926039, 3.985673, 1.846839], [1.452659, 1.792088, 3.162891], [1.470595, 4.406528, 4.317455], [0.009203, 3.033881, 14.541631], [1.480365, 0.839272, 13.161737], [1.479592, 3.474824, 12.035785], [0.026788, 1.293597, 10.684864], [2.931958, 3.924765, 9.535739], [1.483542, 1.749915, 8.191016], [1.457494, 4.378469, 7.062762], [2.934365, 2.198322, 5.681151], [2.913365, 5.654166, 15.904379], [2.91724, 8.279034, 17.053509], [1.464674, 6.084741, 18.383254], [1.461262, 8.70759, 19.56409], [4.381561, 6.193794, 0.663552], [4.374278, 8.826159, 1.833987], [2.935571, 6.632766, 3.180704], [2.909647, 9.257819, 4.312254], [1.464886, 7.872317, 14.540209], [2.938858, 5.680033, 13.156158], [2.934441, 8.311252, 12.030615], [1.472483, 6.136389, 10.683833], [4.397962, 8.763116, 9.544307], [2.937564, 6.590629, 8.167993], [2.966022, 9.216688, 7.050466], [4.388779, 6.994263, 5.678004], [4.371454, 0.817149, 15.907261], [4.37604, 3.444502, 17.052652], [2.918231, 1.247452, 18.3811], [2.922646, 3.870455, 19.562365], [5.833488, 1.363216, 0.660799], [5.841286, 3.983932, 1.847437], [4.376619, 1.79492, 3.16984], [4.391161, 4.442666, 4.325485], [2.9262, 3.03613, 14.54167], [4.39727, 0.841192, 13.160641], [4.394756, 3.474145, 12.034044], [2.93881, 1.300041, 10.686051], [5.850558, 3.926431, 9.536263], [4.399558, 1.749599, 8.194696], [4.381346, 4.395454, 7.062545], [5.843005, 2.200762, 5.682126], [5.827869, 5.653978, 15.900973], [5.83398, 8.279379, 17.053758], [4.379283, 6.084161, 18.380394], [4.378734, 8.706849, 19.56348], [7.300743, 6.196137, 0.657558], [7.288737, 8.814422, 1.848628], [5.836928, 6.629107, 3.177498], [5.806168, 9.244904, 4.324139], [4.381682, 7.872559, 14.539887], [5.85303, 5.679759, 13.154349], [5.852204, 8.312177, 12.030404], [4.391028, 6.132065, 10.676521], [7.316835, 8.756092, 9.532191], [5.834141, 6.595739, 8.16952], [5.864664, 9.232623, 7.062987], [7.25422, 7.038279, 5.678189], [7.28782, 0.817185, 15.906973], [7.292384, 3.443359, 17.054345], [5.833967, 1.246865, 18.379705], [5.837125, 3.870239, 19.561653], [-0.002498, 1.356294, 0.660531], [0.008875, 3.988376, 1.835154], [7.29336, 1.785853, 3.167426], [7.31438, 4.405087, 4.316249], [5.842845, 3.035544, 14.541768], [7.314525, 0.839147, 13.160716], [7.311077, 3.474359, 12.035211], [5.861057, 1.301267, 10.685675], [0.017694, 3.929078, 9.547147], [7.323835, 1.758371, 8.194817], [7.302917, 4.383587, 7.061612], [0.014034, 2.177887, 5.681036], [0.000662, 5.653726, 15.911917], [0.001133, 8.280657, 17.055214], [7.294091, 6.083096, 18.371769], [7.293841, 8.70442, 19.565757], [1.462296, 6.196252, 0.658145], [1.45539, 8.815027, 1.84521], [0.011964, 6.617622, 3.184262], [-0.011232, 9.241663, 4.314612], [7.298688, 7.870847, 14.540105], [0.021413, 5.675143, 13.168406], [0.019101, 8.307404, 12.029122], [7.310495, 6.136061, 10.684066], [1.483668, 8.754868, 9.528028], [0.011853, 6.58491, 8.170828], [0.035666, 9.218919, 7.060376], [1.513144, 7.036658, 5.677734]]}, "relaxed_by_dft_angstrom": {"symbols": ["Au", "Au", "Au", "Au", "Au", "Au", "Au", "Au", "Au", "Au", "Au", "Au", "Au", "Au", "Au", "Au", "Au", "Au", "Au", "Au", "Au", "Au", "Au", "Au", "Au", "Au", "Au", "Au", "Au", "Au", "Au", "Ga", "Au", "Au", "Au", "Au", "Au", "Au", "Au", "Au", "Au", "Au", "Au", "Au", "Au", "Au", "Au", "Au", "Au", "Au", "Au", "Au", "Au", "Au", "Au", "Au", "Au", "Au", "Au", "Au", "Au", "Au", "Au", "Au", "Au", "Au", "Au", "Au", "Au", "Au", "Au", "Au", "Au", "Au", "Au", "Au", "Au", "Au", "Au", "Au", "Au", "Au", "Au", "Au", "Au", "Au", "Au", "Au", "Au", "Au", "Au", "Au", "Au", "Au", "Au", "Au"], "cell": [[8.748961, 0.0, 0.0], [0.0, 9.672341, 0.0], [-1.45816, 0.322411, 20.203903]], "positions": [[1.455373, 0.817298, 15.908236], [1.460695, 3.442873, 17.053953], [0.000485, 1.24681, 18.380951], [0.006708, 3.870767, 19.561845], [2.913569, 1.36372, 0.660862], [2.926039, 3.985673, 1.846839], [1.452659, 1.792088, 3.162891], [1.470595, 4.406528, 4.317455], [0.009203, 3.033881, 14.541631], [1.480365, 0.839272, 13.161737], [1.479592, 3.474824, 12.035785], [0.026788, 1.293597, 10.684864], [2.931958, 3.924765, 9.535739], [1.483542, 1.749915, 8.191016], [1.457494, 4.378469, 7.062762], [2.934365, 2.198322, 5.681151], [2.913365, 5.654166, 15.904379], [2.91724, 8.279034, 17.053509], [1.464674, 6.084741, 18.383254], [1.461262, 8.70759, 19.56409], [4.381561, 6.193794, 0.663552], [4.374278, 8.826159, 1.833987], [2.935571, 6.632766, 3.180704], [2.909647, 9.257819, 4.312254], [1.464886, 7.872317, 14.540209], [2.938858, 5.680033, 13.156158], [2.934441, 8.311252, 12.030615], [1.472483, 6.136389, 10.683833], [4.397962, 8.763116, 9.544307], [2.937564, 6.590629, 8.167993], [2.966022, 9.216688, 7.050466], [4.388779, 6.994263, 5.678004], [4.371454, 0.817149, 15.907261], [4.37604, 3.444502, 17.052652], [2.918231, 1.247452, 18.3811], [2.922646, 3.870455, 19.562365], [5.833488, 1.363216, 0.660799], [5.841286, 3.983932, 1.847437], [4.376619, 1.79492, 3.16984], [4.391161, 4.442666, 4.325485], [2.9262, 3.03613, 14.54167], [4.39727, 0.841192, 13.160641], [4.394756, 3.474145, 12.034044], [2.93881, 1.300041, 10.686051], [5.850558, 3.926431, 9.536263], [4.399558, 1.749599, 8.194696], [4.381346, 4.395454, 7.062545], [5.843005, 2.200762, 5.682126], [5.827869, 5.653978, 15.900973], [5.83398, 8.279379, 17.053758], [4.379283, 6.084161, 18.380394], [4.378734, 8.706849, 19.56348], [7.300743, 6.196137, 0.657558], [7.288737, 8.814422, 1.848628], [5.836928, 6.629107, 3.177498], [5.806168, 9.244904, 4.324139], [4.381682, 7.872559, 14.539887], [5.85303, 5.679759, 13.154349], [5.852204, 8.312177, 12.030404], [4.391028, 6.132065, 10.676521], [7.316835, 8.756092, 9.532191], [5.834141, 6.595739, 8.16952], [5.864664, 9.232623, 7.062987], [7.25422, 7.038279, 5.678189], [7.28782, 0.817185, 15.906973], [7.292384, 3.443359, 17.054345], [5.833967, 1.246865, 18.379705], [5.837125, 3.870239, 19.561653], [-0.002498, 1.356294, 0.660531], [0.008875, 3.988376, 1.835154], [7.29336, 1.785853, 3.167426], [7.31438, 4.405087, 4.316249], [5.842845, 3.035544, 14.541768], [7.314525, 0.839147, 13.160716], [7.311077, 3.474359, 12.035211], [5.861057, 1.301267, 10.685675], [0.017694, 3.929078, 9.547147], [7.323835, 1.758371, 8.194817], [7.302917, 4.383587, 7.061612], [0.014034, 2.177887, 5.681036], [0.000662, 5.653726, 15.911917], [0.001133, 8.280657, 17.055214], [7.294091, 6.083096, 18.371769], [7.293841, 8.70442, 19.565757], [1.462296, 6.196252, 0.658145], [1.45539, 8.815027, 1.84521], [0.011964, 6.617622, 3.184262], [-0.011232, 9.241663, 4.314612], [7.298688, 7.870847, 14.540105], [0.021413, 5.675143, 13.168406], [0.019101, 8.307404, 12.029122], [7.310495, 6.136061, 10.684066], [1.483668, 8.754868, 9.528028], [0.011853, 6.58491, 8.170828], [0.035666, 9.218919, 7.060376], [1.513144, 7.036658, 5.677734]]}}, {"cell": "clean Σ5(100) twist boundary", "k_mesh": [4, 4, 2], "energy_eV": -1316346.947718376, "stress_GPa": [[1.8846, -0.038, -0.0541], [-0.038, 1.7833, 0.018], [-0.0541, 0.018, 0.1908]], "total_site_moment_bohr_magnetons": 0.0, "start_made_by": "relaxation in the learned potential PET-OMat", "start_angstrom": {"symbols": ["Au", "Au", "Au", "Au", "Au", "Au", "Au", "Au", "Au", "Au", "Au", "Au", "Au", "Au", "Au", "Au", "Au", "Au", "Au", "Au", "Au", "Au", "Au", "Au", "Au", "Au", "Au", "Au", "Au", "Au", "Au", "Au", "Au", "Au", "Au", "Au", "Au", "Au", "Au", "Au", "Au", "Au", "Au", "Au", "Au", "Au", "Au", "Au", "Au", "Au", "Au", "Au", "Au", "Au", "Au", "Au", "Au", "Au", "Au", "Au", "Au", "Au", "Au", "Au", "Au", "Au", "Au", "Au", "Au", "Au", "Au", "Au", "Au", "Au", "Au", "Au", "Au", "Au", "Au", "Au", "Au", "Au", "Au", "Au", "Au", "Au", "Au", "Au", "Au", "Au", "Au", "Au", "Au", "Au", "Au", "Au", "Au", "Au", "Au", "Au"], "cell": [[8.748961, -2.91632, 0.0], [2.91632, 8.748961, 0.0], [1.749792, -0.583264, 21.268301]], "positions": [[10.52832, 2.248546, 17.20622], [4.685574, 2.324675, 16.860195], [4.673985, 5.31329, 17.206249], [7.675675, 2.337467, 17.205697], [10.43812, -0.601266, 17.205359], [11.928068, 3.802462, 19.191777], [6.127068, 3.735578, 19.197805], [9.05504, 0.870618, 19.289798], [3.24663, 0.924336, 19.188972], [3.276237, 3.7679, 19.193999], [0.018773, 0.001207, 0.010574], [10.527249, -0.582976, 21.277035], [10.520151, 2.338549, 21.267928], [2.93247, 2.913242, 0.02152], [2.925372, 5.834768, 0.012413], [1.524553, 1.449329, 2.097671], [10.176384, 1.483891, 2.09545], [10.205991, 4.327455, 2.100476], [4.397581, 4.381173, 1.99965], [7.325553, 1.516214, 2.091643], [2.9243, 3.003246, 4.083229], [3.014501, 5.853057, 4.08409], [5.776946, 2.914324, 4.083752], [8.778636, -0.061499, 4.0832], [8.767047, 2.927117, 4.429254], [2.695462, 1.97962, 14.71824], [10.855504, 3.252784, 14.71735], [4.333188, 4.31359, 14.71738], [6.668658, 2.67314, 14.717902], [9.053063, 0.868845, 15.063404], [4.685056, 2.32728, 12.633801], [4.145741, 6.396571, 12.731822], [9.364015, -1.114792, 12.734627], [8.74641, 2.862464, 12.725794], [11.046468, 1.177823, 12.729601], [9.642631, -3.206745, 10.644724], [9.058894, 0.871101, 10.633778], [2.635133, 2.047729, 10.646564], [10.817488, 3.204062, 10.642885], [4.393726, 4.380691, 10.655671], [8.767564, 2.924512, 8.655648], [2.406153, 4.073968, 8.559848], [4.706211, 2.389328, 8.563655], [4.088606, 6.366584, 8.554822], [9.30688, -1.14478, 8.557627], [10.757159, 3.272172, 6.571209], [4.399557, 4.382946, 6.226045], [6.783963, 2.578652, 6.571547], [9.119432, 0.938202, 6.572069], [2.597117, 1.999008, 6.572098], [4.695679, -0.667775, 17.20622], [10.518215, 5.240995, 16.860195], [7.590305, -0.519351, 17.206249], [1.843034, -0.578853, 17.205697], [7.521799, 5.231375, 17.205359], [6.095427, 0.886142, 19.191777], [9.043388, -2.097063, 19.197805], [6.138719, 6.703259, 19.289798], [9.079271, 3.840657, 19.188972], [9.108878, 6.684221, 19.193999], [5.851414, 2.917528, 0.010574], [7.610928, 5.249665, 21.277035], [4.68751, -0.577771, 21.267928], [8.765111, 5.829563, 0.02152], [5.841692, 0.002127, 0.012413], [7.357194, 4.36565, 2.097671], [4.343743, -1.432429, 2.09545], [4.37335, 1.411135, 2.100476], [7.313901, -1.451468, 1.99965], [4.409232, 7.348855, 2.091643], [8.756941, 5.919566, 4.083229], [5.930821, 0.020416, 4.08409], [11.609587, 5.830644, 4.083752], [5.862316, 5.771142, 4.0832], [2.934406, 0.010796, 4.429254], [8.528103, 4.89594, 14.71824], [5.022863, 0.336463, 14.71735], [7.249509, -1.519051, 14.71738], [9.584978, -3.159501, 14.717902], [6.136743, 6.701486, 15.063404], [10.517697, 5.2436, 12.633801], [7.062061, 0.56393, 12.731822], [6.447695, 4.717849, 12.734627], [2.913769, -0.053857, 12.725794], [5.213827, -1.738497, 12.729601], [6.72631, 2.625896, 10.644724], [6.142574, 6.703742, 10.633778], [8.467774, 4.96405, 10.646564], [4.984847, 0.287742, 10.642885], [7.310047, -1.45195, 10.655671], [2.934923, 0.008191, 8.655648], [5.322473, -1.758673, 8.559848], [10.538852, 5.305648, 8.563655], [7.004926, 0.533943, 8.554822], [6.39056, 4.687861, 8.557627], [4.924518, 0.355851, 6.571209], [7.315878, -1.449695, 6.226045], [3.867642, 8.411293, 6.571547], [6.203112, 6.770843, 6.572069], [8.429758, 4.915328, 6.572098]]}, "relaxed_by_dft_angstrom": {"symbols": ["Au", "Au", "Au", "Au", "Au", "Au", "Au", "Au", "Au", "Au", "Au", "Au", "Au", "Au", "Au", "Au", "Au", "Au", "Au", "Au", "Au", "Au", "Au", "Au", "Au", "Au", "Au", "Au", "Au", "Au", "Au", "Au", "Au", "Au", "Au", "Au", "Au", "Au", "Au", "Au", "Au", "Au", "Au", "Au", "Au", "Au", "Au", "Au", "Au", "Au", "Au", "Au", "Au", "Au", "Au", "Au", "Au", "Au", "Au", "Au", "Au", "Au", "Au", "Au", "Au", "Au", "Au", "Au", "Au", "Au", "Au", "Au", "Au", "Au", "Au", "Au", "Au", "Au", "Au", "Au", "Au", "Au", "Au", "Au", "Au", "Au", "Au", "Au", "Au", "Au", "Au", "Au", "Au", "Au", "Au", "Au", "Au", "Au", "Au", "Au"], "cell": [[8.748961, -2.91632, 0.0], [2.91632, 8.748961, 0.0], [1.749792, -0.583264, 21.268301]], "positions": [[10.526207, 2.264002, 17.208182], [4.684093, 2.327112, 16.847706], [4.674184, 5.304876, 17.207951], [7.659124, 2.337966, 17.210229], [10.451172, -0.59909, 17.207412], [11.932421, 3.810074, 19.191038], [6.125629, 3.748337, 19.205041], [9.05925, 0.8701, 19.289341], [3.245659, 0.915497, 19.188831], [3.271506, 3.769402, 19.191925], [0.018774, 0.001207, 0.010574], [10.532606, -0.584734, 21.27878], [10.524332, 2.340078, 21.271041], [2.928289, 2.911713, 0.018408], [2.920015, 5.836526, 0.010669], [1.5202, 1.441717, 2.098411], [10.181115, 1.48239, 2.097524], [10.206961, 4.336295, 2.100617], [4.393371, 4.381691, 2.000107], [7.326992, 1.503454, 2.084407], [2.926414, 2.98779, 4.081267], [3.001449, 5.850881, 4.082037], [5.793497, 2.913825, 4.07922], [8.778437, -0.053084, 4.081498], [8.768527, 2.92468, 4.441743], [2.686326, 1.989192, 14.716188], [10.850295, 3.246172, 14.715649], [4.344153, 4.324686, 14.715418], [6.682198, 2.663608, 14.71337], [9.05571, 0.869907, 15.075893], [4.681378, 2.329391, 12.634258], [4.146825, 6.405272, 12.732562], [9.359488, -1.122446, 12.734768], [8.755216, 2.871808, 12.718558], [11.051153, 1.176186, 12.731675], [9.642631, -3.206745, 10.644724], [9.061322, 0.867369, 10.63689], [2.629792, 2.049537, 10.64482], [10.822828, 3.202255, 10.644629], [4.391299, 4.384423, 10.652558], [8.771243, 2.922401, 8.655191], [2.401467, 4.075605, 8.557774], [4.697404, 2.379983, 8.570891], [4.093133, 6.374237, 8.554681], [9.305796, -1.153481, 8.556887], [10.766295, 3.262599, 6.573261], [4.396911, 4.381885, 6.213555], [6.770423, 2.588183, 6.576078], [9.108468, 0.927105, 6.574031], [2.602325, 2.005619, 6.5738], [4.693566, -0.652319, 17.208182], [10.516734, 5.243432, 16.847706], [7.590505, -0.527765, 17.207951], [1.826484, -0.578354, 17.210229], [7.534852, 5.233551, 17.207412], [6.09978, 0.893754, 19.191038], [9.041949, -2.084303, 19.205041], [6.142929, 6.702741, 19.289341], [9.0783, 3.831817, 19.188831], [9.104147, 6.685722, 19.191925], [5.851414, 2.917528, 0.010574], [7.616285, 5.247906, 21.27878], [4.691691, -0.576242, 21.271041], [8.760929, 5.828033, 0.018408], [5.836336, 0.003885, 0.010669], [7.352841, 4.358038, 2.098411], [4.348474, -1.433931, 2.097524], [4.374321, 1.419974, 2.100617], [7.309692, -1.450949, 2.000107], [4.410671, 7.336095, 2.084407], [8.759055, 5.90411, 4.081267], [5.917769, 0.018241, 4.082037], [11.626137, 5.830146, 4.07922], [5.862116, 5.779556, 4.081498], [2.935887, 0.008359, 4.441743], [8.518966, 4.905513, 14.716188], [5.017655, 0.329852, 14.715649], [7.260473, -1.507954, 14.715418], [9.598518, -3.169032, 14.71337], [6.139389, 6.702547, 15.075893], [10.514018, 5.245711, 12.634258], [7.063145, 0.572632, 12.732562], [6.443167, 4.710195, 12.734768], [2.922576, -0.044512, 12.718558], [5.218513, -1.740134, 12.731675], [6.72631, 2.625896, 10.644724], [6.145001, 6.700009, 10.63689], [8.462433, 4.965857, 10.64482], [4.990188, 0.285934, 10.644629], [7.307619, -1.448218, 10.652558], [2.938603, 0.00608, 8.655191], [5.317788, -1.757035, 8.557774], [10.530045, 5.296304, 8.570891], [7.009453, 0.541597, 8.554681], [6.389475, 4.67916, 8.556887], [4.933654, 0.346279, 6.573261], [7.313232, -1.450756, 6.213555], [3.854103, 8.420824, 6.576078], [6.192147, 6.759746, 6.574031], [8.434966, 4.92194, 6.5738]]}}, {"cell": "Σ5(100) twist boundary with one Ga", "site": "in place of one Au, 0.3 Å from site 1, with like sites only 2.70 Å apart, 9 neighbours at 2.52–2.91 Å and the next at 3.38", "energy_from_the_grain_eV": -0.392, "k_mesh": [4, 4, 2], "energy_eV": -1306974.2169822387, "stress_GPa": [[2.0242, -0.0367, -0.3337], [-0.0367, 1.9463, 0.1178], [-0.3337, 0.1178, 0.63]], "total_site_moment_bohr_magnetons": 0.0, "start_made_by": "relaxation in the learned potential PET-OMat", "start_angstrom": {"symbols": ["Au", "Au", "Au", "Au", "Au", "Au", "Au", "Au", "Au", "Au", "Au", "Au", "Au", "Au", "Au", "Au", "Au", "Au", "Au", "Au", "Au", "Au", "Au", "Au", "Au", "Au", "Au", "Au", "Au", "Au", "Au", "Au", "Au", "Au", "Au", "Au", "Au", "Au", "Au", "Au", "Au", "Au", "Au", "Au", "Au", "Au", "Au", "Au", "Au", "Au", "Au", "Au", "Au", "Au", "Au", "Au", "Au", "Au", "Au", "Au", "Au", "Au", "Au", "Au", "Au", "Au", "Au", "Au", "Au", "Au", "Au", "Au", "Au", "Au", "Au", "Ga", "Au", "Au", "Au", "Au", "Au", "Au", "Au", "Au", "Au", "Au", "Au", "Au", "Au", "Au", "Au", "Au", "Au", "Au", "Au", "Au", "Au", "Au", "Au", "Au"], "cell": [[8.748961, -2.91632, 0.0], [2.91632, 8.748961, 0.0], [1.749792, -0.583264, 21.268301]], "positions": [[10.792817, 2.140416, 17.11309], [4.734314, 2.266399, 16.913918], [4.959503, 5.205084, 17.221896], [7.813024, 2.254341, 17.174382], [10.599446, -0.690569, 17.268658], [12.113581, 3.713748, 19.177382], [6.350823, 3.699737, 19.181794], [9.217213, 0.838489, 19.276182], [3.414476, 0.808748, 19.191081], [3.445968, 3.70374, 19.19622], [0.158177, -0.061594, 0.023461], [10.665654, -0.640584, 21.276208], [10.660577, 2.280937, 21.264641], [3.069847, 2.860059, 0.002948], [3.071433, 5.78776, -0.01034], [1.617824, 1.403255, 2.096857], [10.28555, 1.437246, 2.090471], [10.313348, 4.287974, 2.083775], [4.486767, 4.3557, 2.001426], [7.431401, 1.455536, 2.092236], [3.01747, 2.947319, 4.073901], [3.053538, 5.823988, 4.105946], [5.861407, 2.883953, 4.061262], [8.866919, -0.088319, 4.098612], [8.785428, 2.910539, 4.442758], [2.562077, 2.062125, 14.678235], [10.516219, 3.418622, 14.753422], [4.058744, 4.45005, 14.799665], [6.548591, 2.824357, 14.821917], [8.997714, 0.843016, 15.049402], [4.573041, 2.425324, 12.673963], [3.949471, 6.494106, 12.779096], [9.183241, -1.070576, 12.77252], [8.554753, 2.961266, 12.746183], [10.885849, 1.270514, 12.742172], [9.515439, -3.131786, 10.646023], [8.925401, 0.927904, 10.675046], [2.509622, 2.113144, 10.671545], [10.68277, 3.286116, 10.673459], [4.238593, 4.449444, 10.66685], [8.687259, 2.9707, 8.66827], [2.290106, 4.126862, 8.571945], [4.590509, 2.432063, 8.574351], [3.978799, 6.427697, 8.581808], [9.211626, -1.095462, 8.578985], [10.701793, 3.297309, 6.559832], [4.362467, 4.390756, 6.226543], [6.700571, 2.63534, 6.610984], [9.004217, 0.963073, 6.586563], [2.509132, 2.05143, 6.572628], [4.881587, -0.777774, 17.142691], [10.676565, 5.192298, 16.980079], [7.786438, -0.603401, 17.23871], [1.964674, -0.646038, 17.189855], [7.795252, 5.107204, 16.962218], [6.248858, 0.83267, 19.174154], [9.19948, -2.163721, 19.255305], [6.331211, 6.632101, 19.246821], [9.258797, 3.744689, 19.136147], [9.227305, 6.607239, 19.181563], [5.989594, 2.870491, 0.004724], [7.7585, 5.185496, 21.273909], [4.820811, -0.640571, 21.267941], [8.887724, 5.7601, 0.00756], [5.961699, -0.044049, -0.00549], [7.452708, 4.31782, 2.099661], [4.444895, -1.476218, 2.098585], [4.478887, 1.377427, 2.079254], [7.392464, -1.477416, 1.999702], [4.516183, 7.286052, 2.105736], [8.847826, 5.865561, 4.07497], [5.972571, -0.006094, 4.102907], [11.688061, 5.804689, 4.062957], [5.950508, 5.739933, 4.110441], [2.950967, -0.00427, 4.440344], [8.295218, 5.012646, 14.477639], [4.852124, 0.43278, 14.727129], [6.983792, -1.548711, 14.848998], [9.49426, -3.083016, 14.786357], [6.041811, 6.735136, 15.007472], [10.379281, 5.343312, 12.673936], [6.931007, 0.640894, 12.820942], [6.227042, 4.789808, 12.762334], [2.765873, 0.02109, 12.710665], [5.083362, -1.659284, 12.737971], [6.598333, 2.703163, 10.659615], [6.009997, 6.76415, 10.652636], [8.327668, 5.037724, 10.63519], [4.875852, 0.368559, 10.675383], [7.178048, -1.380455, 10.672163], [2.862962, 0.063976, 8.666796], [5.223284, -1.693311, 8.559421], [10.422952, 5.347983, 8.563744], [6.906033, 0.599724, 8.589435], [6.281749, 4.740746, 8.568613], [4.875335, 0.392969, 6.555492], [7.28128, -1.441187, 6.225772], [3.784803, 8.466696, 6.608274], [6.093524, 6.808514, 6.58998], [8.336645, 4.966337, 6.571415]]}, "relaxed_by_dft_angstrom": {"symbols": ["Au", "Au", "Au", "Au", "Au", "Au", "Au", "Au", "Au", "Au", "Au", "Au", "Au", "Au", "Au", "Au", "Au", "Au", "Au", "Au", "Au", "Au", "Au", "Au", "Au", "Au", "Au", "Au", "Au", "Au", "Au", "Au", "Au", "Au", "Au", "Au", "Au", "Au", "Au", "Au", "Au", "Au", "Au", "Au", "Au", "Au", "Au", "Au", "Au", "Au", "Au", "Au", "Au", "Au", "Au", "Au", "Au", "Au", "Au", "Au", "Au", "Au", "Au", "Au", "Au", "Au", "Au", "Au", "Au", "Au", "Au", "Au", "Au", "Au", "Au", "Ga", "Au", "Au", "Au", "Au", "Au", "Au", "Au", "Au", "Au", "Au", "Au", "Au", "Au", "Au", "Au", "Au", "Au", "Au", "Au", "Au", "Au", "Au", "Au", "Au"], "cell": [[8.748961, -2.91632, 0.0], [2.91632, 8.748961, 0.0], [1.749792, -0.583264, 21.268301]], "positions": [[10.753819, 2.148864, 17.112741], [4.752463, 2.275469, 16.907526], [4.919968, 5.229489, 17.225493], [7.79849, 2.26389, 17.175973], [10.596943, -0.679497, 17.262739], [12.089023, 3.722089, 19.174135], [6.326127, 3.700802, 19.186212], [9.210939, 0.84127, 19.276629], [3.406924, 0.818877, 19.190524], [3.43733, 3.709853, 19.198201], [0.157879, -0.066591, 0.012336], [10.667552, -0.640644, 21.27173], [10.653549, 2.283068, 21.267828], [3.070447, 2.857347, 0.008551], [3.065305, 5.788955, -0.006218], [1.623724, 1.398762, 2.094569], [10.295004, 1.434934, 2.088923], [10.316075, 4.286248, 2.082233], [4.496351, 4.350032, 2.002646], [7.439221, 1.452856, 2.096644], [3.023308, 2.94776, 4.07422], [3.059261, 5.823713, 4.105888], [5.862339, 2.87621, 4.065251], [8.875731, -0.0875, 4.098298], [8.79115, 2.911394, 4.441633], [2.563619, 2.046661, 14.68246], [10.563117, 3.423553, 14.734748], [4.071657, 4.421275, 14.798279], [6.562266, 2.786261, 14.794277], [8.993224, 0.858091, 15.038065], [4.566542, 2.426192, 12.664297], [3.970655, 6.47944, 12.777968], [9.19368, -1.066644, 12.767834], [8.567795, 2.96027, 12.753074], [10.887418, 1.268565, 12.739149], [9.509173, -3.133463, 10.655368], [8.923328, 0.93418, 10.666492], [2.505603, 2.117011, 10.665961], [10.685405, 3.290801, 10.674522], [4.248571, 4.449515, 10.671091], [8.681384, 2.978893, 8.667332], [2.286353, 4.133303, 8.573579], [4.584005, 2.433468, 8.571011], [3.978465, 6.430034, 8.58522], [9.206918, -1.093169, 8.575267], [10.701461, 3.301846, 6.561271], [4.362723, 4.395589, 6.229102], [6.70005, 2.633293, 6.609882], [9.005117, 0.969447, 6.586609], [2.505895, 2.053353, 6.572226], [4.877928, -0.767478, 17.144822], [10.660474, 5.202038, 16.966397], [7.781819, -0.587646, 17.226654], [1.966103, -0.633, 17.190206], [7.756307, 5.120599, 16.976488], [6.241591, 0.830083, 19.176716], [9.18936, -2.155838, 19.244278], [6.324214, 6.634582, 19.247519], [9.235916, 3.75919, 19.1341], [9.228877, 6.613382, 19.17948], [5.988351, 2.867878, 0.006632], [7.752159, 5.186713, 21.273652], [4.819831, -0.641776, 21.269227], [8.886171, 5.761048, 0.005844], [5.965647, -0.042246, -0.000408], [7.455839, 4.314724, 2.101456], [4.456202, -1.481953, 2.095287], [4.482231, 1.370913, 2.083544], [7.409311, -1.485724, 1.992799], [4.523369, 7.282396, 2.106677], [8.858684, 5.863993, 4.073623], [5.979877, -0.012739, 4.100723], [11.695743, 5.801436, 4.062278], [5.960145, 5.737167, 4.112228], [2.957698, -0.006543, 4.44281], [8.325984, 4.9826, 14.526822], [4.861023, 0.430089, 14.718439], [7.004851, -1.538889, 14.827072], [9.501025, -3.089546, 14.776071], [6.045764, 6.725296, 15.02265], [10.375061, 5.346197, 12.676018], [6.930426, 0.631271, 12.797027], [6.254579, 4.784523, 12.79021], [2.775032, 0.01757, 12.708492], [5.076505, -1.67954, 12.759713], [6.598864, 2.698695, 10.660165], [6.010747, 6.757827, 10.663132], [8.329196, 5.034395, 10.645064], [4.870517, 0.363177, 10.678385], [7.174992, -1.381956, 10.671823], [2.849465, 0.065626, 8.67228], [5.207135, -1.691252, 8.569905], [10.416622, 5.356844, 8.562967], [6.899304, 0.596423, 8.583399], [6.279227, 4.736383, 8.575061], [4.873757, 0.392207, 6.554208], [7.284692, -1.437298, 6.225536], [3.784186, 8.463885, 6.606402], [6.091874, 6.808377, 6.594373], [8.332286, 4.972235, 6.570256]]}}, {"cell": "Σ5(100) twist boundary with one Ga", "site": "interstitial, 9 neighbours at 2.49–2.79 Å and the next at 3.64", "energy_from_the_grain_eV": -0.215, "k_mesh": [4, 4, 2], "energy_eV": -1320137.5165459786, "stress_GPa": [[0.3122, -0.0163, -0.3432], [-0.0163, 0.428, 0.131], [-0.3432, 0.131, -0.7512]], "total_site_moment_bohr_magnetons": 0.0, "start_made_by": "relaxation in the learned potential PET-OMat", "start_angstrom": {"symbols": ["Au", "Au", "Au", "Au", "Au", "Au", "Au", "Au", "Au", "Au", "Au", "Au", "Au", "Au", "Au", "Au", "Au", "Au", "Au", "Au", "Au", "Au", "Au", "Au", "Au", "Au", "Au", "Au", "Au", "Au", "Au", "Au", "Au", "Au", "Au", "Au", "Au", "Au", "Au", "Au", "Au", "Au", "Au", "Au", "Au", "Au", "Au", "Au", "Au", "Au", "Au", "Au", "Au", "Au", "Au", "Au", "Au", "Au", "Au", "Au", "Au", "Au", "Au", "Au", "Au", "Au", "Au", "Au", "Au", "Au", "Au", "Au", "Au", "Au", "Au", "Au", "Au", "Au", "Au", "Au", "Au", "Au", "Au", "Au", "Au", "Au", "Au", "Au", "Au", "Au", "Au", "Au", "Au", "Au", "Au", "Au", "Au", "Au", "Au", "Au", "Ga"], "cell": [[8.748961, -2.91632, 0.0], [2.91632, 8.748961, 0.0], [1.749792, -0.583264, 21.268301]], "positions": [[10.792932, 2.185287, 17.16145], [4.59274, 2.208018, 16.850208], [4.93186, 5.090369, 17.284295], [7.888951, 2.326774, 17.287913], [10.57749, -0.692932, 17.261269], [12.137056, 3.705611, 19.182451], [6.345975, 3.687566, 19.301912], [9.236103, 0.82205, 19.315828], [3.402426, 0.807877, 19.210862], [3.428384, 3.67561, 19.229876], [0.164221, -0.071262, 0.046833], [10.673558, -0.652594, 21.297481], [10.685423, 2.272401, 21.29516], [3.06658, 2.852127, 0.041667], [3.068846, 5.777044, 0.025292], [1.630924, 1.398975, 2.112016], [10.295903, 1.429753, 2.114737], [10.334084, 4.276882, 2.103134], [4.502075, 4.352486, 2.017671], [7.452932, 1.443529, 2.109564], [3.042397, 2.945123, 4.073818], [3.089584, 5.815823, 4.103835], [5.874254, 2.881861, 4.053439], [8.894383, -0.10834, 4.111689], [8.792975, 2.904863, 4.419477], [2.39618, 2.0095, 14.59532], [10.598271, 3.396286, 14.706876], [3.88005, 4.38526, 14.850682], [6.511473, 3.368558, 15.08238], [9.143637, 0.966255, 15.068017], [4.585467, 2.440431, 12.781797], [3.992459, 6.410068, 12.681073], [9.189005, -1.060014, 12.561397], [8.512458, 2.938055, 12.836468], [10.878141, 1.266733, 12.66777], [9.491496, -3.176761, 10.488935], [8.87965, 0.987188, 10.644849], [2.496075, 2.166068, 10.577727], [10.697068, 3.252049, 10.609844], [4.267733, 4.417986, 10.64804], [8.674212, 2.981543, 8.636028], [2.280355, 4.139536, 8.526173], [4.582632, 2.449294, 8.556218], [3.999828, 6.379855, 8.506116], [9.176112, -1.069042, 8.520246], [10.694651, 3.304681, 6.518959], [4.370612, 4.390758, 6.221327], [6.684401, 2.643529, 6.596029], [8.981658, 0.990015, 6.567509], [2.479236, 2.059016, 6.550514], [4.868327, -0.724668, 17.207875], [10.678011, 5.182108, 16.912316], [7.787861, -0.711471, 17.345544], [1.971895, -0.684196, 17.182752], [7.779134, 5.180426, 17.261566], [6.27249, 0.843672, 19.254568], [9.216838, -2.201762, 19.270492], [6.296001, 6.640819, 19.294625], [9.31336, 3.754561, 19.2314], [9.221882, 6.619667, 19.280229], [6.017936, 2.862972, 0.058806], [7.769589, 5.198305, 21.332898], [4.81789, -0.630647, 21.303196], [8.913937, 5.759927, 0.053764], [5.985411, -0.053355, 0.03363], [7.477069, 4.314079, 2.11846], [4.463582, -1.466076, 2.126183], [4.493777, 1.371427, 2.097675], [7.420728, -1.482037, 2.019816], [4.536168, 7.281149, 2.120965], [8.878904, 5.871859, 4.068327], [6.000103, -0.002028, 4.114994], [11.709368, 5.789443, 4.066689], [5.984166, 5.730305, 4.117755], [2.962375, -0.003757, 4.433457], [8.499892, 5.261695, 14.644282], [4.369356, 0.085617, 14.615427], [7.463228, -1.462581, 14.7045], [9.624047, -3.275974, 14.692209], [5.903301, 6.46016, 15.030683], [10.453809, 5.302349, 12.576077], [6.824895, 0.674037, 12.869927], [6.311698, 4.799172, 12.693107], [2.688514, 0.030924, 12.467545], [5.151027, -1.656477, 12.580723], [6.595743, 2.711572, 10.705095], [6.037728, 6.729407, 10.557985], [8.378385, 5.001676, 10.620075], [4.87046, 0.425982, 10.653133], [7.179326, -1.36819, 10.585793], [2.877692, 0.076199, 8.634703], [5.231284, -1.684202, 8.524486], [10.402733, 5.335412, 8.501847], [6.880155, 0.636676, 8.578136], [6.314371, 4.720465, 8.557472], [4.864957, 0.416641, 6.538463], [7.283202, -1.443965, 6.218554], [3.797311, 8.460892, 6.60315], [6.111901, 6.819243, 6.576222], [8.321104, 4.964601, 6.534914], [6.550654, 0.845024, 15.620197]]}, "relaxed_by_dft_angstrom": {"symbols": ["Au", "Au", "Au", "Au", "Au", "Au", "Au", "Au", "Au", "Au", "Au", "Au", "Au", "Au", "Au", "Au", "Au", "Au", "Au", "Au", "Au", "Au", "Au", "Au", "Au", "Au", "Au", "Au", "Au", "Au", "Au", "Au", "Au", "Au", "Au", "Au", "Au", "Au", "Au", "Au", "Au", "Au", "Au", "Au", "Au", "Au", "Au", "Au", "Au", "Au", "Au", "Au", "Au", "Au", "Au", "Au", "Au", "Au", "Au", "Au", "Au", "Au", "Au", "Au", "Au", "Au", "Au", "Au", "Au", "Au", "Au", "Au", "Au", "Au", "Au", "Au", "Au", "Au", "Au", "Au", "Au", "Au", "Au", "Au", "Au", "Au", "Au", "Au", "Au", "Au", "Au", "Au", "Au", "Au", "Au", "Au", "Au", "Au", "Au", "Au", "Ga"], "cell": [[8.748961, -2.91632, 0.0], [2.91632, 8.748961, 0.0], [1.749792, -0.583264, 21.268301]], "positions": [[10.771048, 2.17875, 17.15384], [4.624615, 2.230157, 16.895094], [4.906314, 5.132544, 17.282533], [7.879698, 2.337466, 17.280576], [10.581339, -0.698245, 17.258372], [12.114608, 3.714991, 19.191174], [6.321582, 3.684362, 19.288707], [9.225425, 0.82378, 19.306328], [3.395866, 0.816007, 19.219012], [3.417763, 3.688283, 19.23213], [0.16605, -0.07301, 0.048952], [10.672737, -0.648358, 21.300541], [10.675871, 2.274566, 21.291243], [3.064499, 2.850385, 0.041974], [3.068287, 5.780485, 0.028796], [1.636758, 1.392787, 2.116119], [10.304219, 1.425997, 2.113049], [10.334723, 4.273564, 2.099233], [4.509881, 4.347782, 2.012675], [7.463564, 1.443931, 2.115022], [3.052001, 2.942938, 4.071516], [3.089589, 5.811254, 4.104779], [5.878492, 2.87632, 4.048822], [8.905129, -0.112003, 4.117293], [8.80268, 2.903065, 4.417425], [2.406093, 2.028503, 14.60416], [10.627063, 3.397891, 14.697466], [3.899607, 4.381409, 14.844715], [6.505741, 3.350074, 15.0665], [9.122403, 0.979855, 15.05158], [4.597052, 2.433448, 12.759774], [3.997483, 6.41587, 12.68275], [9.203373, -1.070801, 12.571501], [8.522342, 2.926814, 12.821924], [10.887498, 1.263805, 12.665447], [9.49119, -3.181598, 10.504935], [8.882518, 0.971811, 10.642929], [2.514134, 2.157562, 10.587211], [10.683628, 3.250521, 10.612907], [4.27137, 4.419421, 10.644661], [8.66258, 2.981208, 8.636031], [2.278772, 4.138728, 8.532198], [4.586929, 2.451341, 8.537383], [3.990171, 6.385846, 8.519671], [9.184858, -1.074643, 8.535004], [10.691963, 3.310398, 6.524223], [4.368542, 4.395248, 6.223222], [6.690281, 2.633752, 6.58574], [8.991182, 0.989376, 6.574447], [2.484088, 2.060551, 6.550195], [4.857282, -0.708593, 17.209318], [10.668076, 5.172535, 16.914305], [7.793253, -0.706967, 17.327263], [1.961113, -0.677187, 17.191491], [7.748465, 5.202083, 17.250063], [6.270305, 0.836006, 19.257196], [9.208738, -2.190989, 19.272668], [6.292294, 6.645056, 19.296074], [9.291693, 3.765217, 19.219028], [9.223943, 6.62366, 19.266414], [6.013996, 2.859318, 0.051767], [7.767217, 5.1956, 21.320964], [4.81695, -0.63696, 21.303681], [8.912543, 5.761981, 0.052034], [5.987508, -0.056084, 0.037322], [7.479377, 4.312064, 2.113449], [4.472833, -1.475322, 2.122508], [4.497594, 1.363876, 2.095604], [7.435997, -1.486634, 2.020715], [4.544002, 7.275933, 2.127188], [8.888006, 5.868885, 4.067236], [6.009938, -0.006799, 4.109423], [11.712019, 5.779042, 4.070881], [5.990284, 5.724727, 4.117794], [2.969474, -0.008998, 4.430105], [8.513861, 5.2248, 14.649295], [4.382963, 0.136428, 14.628415], [7.432829, -1.469036, 14.699877], [9.620697, -3.247074, 14.699542], [5.924704, 6.478423, 15.031221], [10.44833, 5.302355, 12.576588], [6.840505, 0.661069, 12.855024], [6.31251, 4.799895, 12.698966], [2.699035, 0.024383, 12.488211], [5.137419, -1.654019, 12.609293], [6.59549, 2.701118, 10.691917], [6.035225, 6.734754, 10.564097], [8.367759, 5.002529, 10.626513], [4.877292, 0.41055, 10.642789], [7.17783, -1.379563, 10.594877], [2.870271, 0.081986, 8.63546], [5.220313, -1.688173, 8.528913], [10.395552, 5.338406, 8.503277], [6.883658, 0.621947, 8.566712], [6.305272, 4.721869, 8.553008], [4.865998, 0.407498, 6.534847], [7.283775, -1.443415, 6.22429], [3.79441, 8.464447, 6.606562], [6.101253, 6.821067, 6.578181], [8.311349, 4.966352, 6.533381], [6.553696, 0.834593, 15.627334]]}}, {"cell": "Σ5(100) twist boundary with one Ga", "site": "in place of one Au, 0.1 Å from site 4, with like sites only 2.85 Å apart, 12 neighbours at 2.73–3.21 Å and the next at 4.11", "energy_from_the_grain_eV": -0.151, "k_mesh": [4, 4, 2], "energy_eV": -1306973.981605022, "stress_GPa": [[1.9194, -0.0192, -0.0989], [-0.0192, 1.9101, 0.0166], [-0.0989, 0.0166, 0.3972]], "total_site_moment_bohr_magnetons": 0.0, "start_made_by": "relaxation in the learned potential PET-OMat", "start_angstrom": {"symbols": ["Au", "Au", "Au", "Au", "Au", "Au", "Au", "Au", "Au", "Au", "Au", "Au", "Au", "Au", "Au", "Au", "Au", "Au", "Au", "Au", "Au", "Au", "Au", "Au", "Au", "Au", "Au", "Au", "Au", "Au", "Au", "Ga", "Au", "Au", "Au", "Au", "Au", "Au", "Au", "Au", "Au", "Au", "Au", "Au", "Au", "Au", "Au", "Au", "Au", "Au", "Au", "Au", "Au", "Au", "Au", "Au", "Au", "Au", "Au", "Au", "Au", "Au", "Au", "Au", "Au", "Au", "Au", "Au", "Au", "Au", "Au", "Au", "Au", "Au", "Au", "Au", "Au", "Au", "Au", "Au", "Au", "Au", "Au", "Au", "Au", "Au", "Au", "Au", "Au", "Au", "Au", "Au", "Au", "Au", "Au", "Au", "Au", "Au", "Au", "Au"], "cell": [[8.748961, -2.91632, 0.0], [2.91632, 8.748961, 0.0], [1.749792, -0.583264, 21.268301]], "positions": [[10.588337, 2.261561, 17.164837], [4.696819, 2.31691, 16.849795], [4.732397, 5.280575, 17.213146], [7.707799, 2.352363, 17.176561], [10.506219, -0.59711, 17.207426], [11.979225, 3.808955, 19.182653], [6.176506, 3.744507, 19.20893], [9.112416, 0.888595, 19.275002], [3.303514, 0.916949, 19.193598], [3.314299, 3.776749, 19.191548], [0.065312, 0.009767, 0.017835], [10.578609, -0.573736, 21.278904], [10.56862, 2.347326, 21.270918], [2.973156, 2.918954, 0.020139], [2.962567, 5.844298, 0.012146], [1.562478, 1.455761, 2.099789], [10.220762, 1.495361, 2.105607], [10.245255, 4.345329, 2.10191], [4.425231, 4.396193, 2.002731], [7.368483, 1.513345, 2.090064], [2.966104, 2.995115, 4.087645], [3.031889, 5.869876, 4.098246], [5.826964, 2.937087, 4.070409], [8.820465, -0.044174, 4.091977], [8.774589, 2.930145, 4.444381], [2.65411, 1.979388, 14.681883], [10.840111, 3.272323, 14.660089], [4.277822, 4.355518, 14.70802], [6.622614, 2.67649, 14.712276], [9.047654, 0.874678, 15.059158], [4.638168, 2.310751, 12.638736], [4.048725, 6.375473, 12.750752], [9.295849, -1.141877, 12.739579], [8.676568, 2.885154, 12.712041], [10.982379, 1.158878, 12.733781], [9.609097, -3.223292, 10.641711], [9.01532, 0.872412, 10.641059], [2.585477, 2.022611, 10.677622], [10.797034, 3.209458, 10.676697], [4.333811, 4.405116, 10.700954], [8.735473, 2.931038, 8.667727], [2.36185, 4.067274, 8.585837], [4.651928, 2.378225, 8.58607], [4.051629, 6.359517, 8.545625], [9.270774, -1.148838, 8.557608], [10.736181, 3.255737, 6.573657], [4.388814, 4.384377, 6.221876], [6.729131, 2.583508, 6.589438], [9.067585, 0.939944, 6.59261], [2.569338, 2.017013, 6.575392], [4.772662, -0.644894, 17.216063], [10.522351, 5.232662, 16.857642], [7.664034, -0.525972, 17.214318], [1.883688, -0.581879, 17.221411], [7.58636, 5.244587, 17.230692], [6.163504, 0.903507, 19.191558], [9.101425, -2.084872, 19.210183], [6.188004, 6.708092, 19.296422], [9.132113, 3.826618, 19.178738], [9.162781, 6.692218, 19.202722], [5.900018, 2.930254, 0.011159], [7.663698, 5.256935, 21.280253], [4.740674, -0.56938, 21.274124], [8.80894, 5.833615, 0.018358], [5.89025, 0.016275, 0.008514], [7.391683, 4.375581, 2.095221], [4.391611, -1.416665, 2.104531], [4.418123, 1.429768, 2.100531], [7.344199, -1.434601, 2.004827], [4.451502, 7.344576, 2.090471], [8.794477, 5.914149, 4.087356], [5.953067, 0.040242, 4.099762], [11.656927, 5.848854, 4.070962], [5.898788, 5.792337, 4.08547], [2.945293, 0.016709, 4.44941], [8.477631, 4.890184, 14.706048], [4.954901, 0.333102, 14.701024], [7.189751, -1.499581, 14.745233], [9.551868, -3.14176, 14.771435], [6.163584, 6.700615, 15.122801], [10.486059, 5.256774, 12.641573], [7.025845, 0.575374, 12.740514], [6.328278, 4.808888, 12.77442], [2.790554, -0.204818, 12.769847], [5.2078, -1.727364, 12.715633], [6.66517, 2.645211, 10.660074], [6.106195, 6.693325, 10.614801], [8.413504, 4.961069, 10.662399], [4.934803, 0.282762, 10.660921], [7.272813, -1.451129, 10.644416], [2.909416, 0.01559, 8.657044], [5.300613, -1.760656, 8.551186], [10.496532, 5.287269, 8.573318], [6.967611, 0.551442, 8.576103], [6.352634, 4.67198, 8.56537], [4.908262, 0.338373, 6.574855], [7.311445, -1.449129, 6.21881], [3.828281, 8.421188, 6.584896], [6.158163, 6.763453, 6.589634], [8.396992, 4.919343, 6.568932]]}, "relaxed_by_dft_angstrom": {"symbols": ["Au", "Au", "Au", "Au", "Au", "Au", "Au", "Au", "Au", "Au", "Au", "Au", "Au", "Au", "Au", "Au", "Au", "Au", "Au", "Au", "Au", "Au", "Au", "Au", "Au", "Au", "Au", "Au", "Au", "Au", "Au", "Ga", "Au", "Au", "Au", "Au", "Au", "Au", "Au", "Au", "Au", "Au", "Au", "Au", "Au", "Au", "Au", "Au", "Au", "Au", "Au", "Au", "Au", "Au", "Au", "Au", "Au", "Au", "Au", "Au", "Au", "Au", "Au", "Au", "Au", "Au", "Au", "Au", "Au", "Au", "Au", "Au", "Au", "Au", "Au", "Au", "Au", "Au", "Au", "Au", "Au", "Au", "Au", "Au", "Au", "Au", "Au", "Au", "Au", "Au", "Au", "Au", "Au", "Au", "Au", "Au", "Au", "Au", "Au", "Au"], "cell": [[8.748961, -2.91632, 0.0], [2.91632, 8.748961, 0.0], [1.749792, -0.583264, 21.268301]], "positions": [[10.578993, 2.270047, 17.164636], [4.693562, 2.335335, 16.834373], [4.72639, 5.288586, 17.212209], [7.693667, 2.345415, 17.185769], [10.496642, -0.586455, 17.20716], [11.97644, 3.810565, 19.181438], [6.172399, 3.749074, 19.213721], [9.108143, 0.887547, 19.281176], [3.298864, 0.923215, 19.189247], [3.31177, 3.779282, 19.193539], [0.064647, 0.010087, 0.015007], [10.577678, -0.575517, 21.280079], [10.568243, 2.346819, 21.273319], [2.972825, 2.919599, 0.022621], [2.964155, 5.846998, 0.011881], [1.561217, 1.451763, 2.100469], [10.222306, 1.491382, 2.103019], [10.246462, 4.343323, 2.102136], [4.430604, 4.396434, 2.002043], [7.368385, 1.51122, 2.093742], [2.963198, 2.993537, 4.086867], [3.032209, 5.864225, 4.095111], [5.82323, 2.932426, 4.074506], [8.816381, -0.046157, 4.089602], [8.779605, 2.929999, 4.447189], [2.658674, 1.974294, 14.688559], [10.846593, 3.26606, 14.651075], [4.289306, 4.375039, 14.695676], [6.63338, 2.691155, 14.70828], [9.042037, 0.875379, 15.067132], [4.63447, 2.308415, 12.63576], [4.052884, 6.372988, 12.73959], [9.303689, -1.136453, 12.747418], [8.684603, 2.88219, 12.712841], [10.990228, 1.153631, 12.734393], [9.602109, -3.219117, 10.652299], [9.017372, 0.868329, 10.644361], [2.583732, 2.023019, 10.677922], [10.807644, 3.2034, 10.684139], [4.344315, 4.395832, 10.693533], [8.741321, 2.926221, 8.671516], [2.363753, 4.067765, 8.587568], [4.656964, 2.381218, 8.584013], [4.053652, 6.358057, 8.550427], [9.266158, -1.151344, 8.560937], [10.740759, 3.255496, 6.574326], [4.394045, 4.382892, 6.21895], [6.740094, 2.582923, 6.58916], [9.077432, 0.935735, 6.591591], [2.571379, 2.017295, 6.577039], [4.76009, -0.63848, 17.214862], [10.525544, 5.233611, 16.844253], [7.650564, -0.527051, 17.215379], [1.87058, -0.570849, 17.215566], [7.580217, 5.236867, 17.223094], [6.155311, 0.903164, 19.19496], [9.095476, -2.080869, 19.210725], [6.187362, 6.712629, 19.292182], [9.128258, 3.827447, 19.178552], [9.156108, 6.689781, 19.197626], [5.899946, 2.927543, 0.014709], [7.665005, 5.256067, 21.278254], [4.739401, -0.569058, 21.272709], [8.809273, 5.832111, 0.01751], [5.888216, 0.01294, 0.010625], [7.393825, 4.370496, 2.098916], [4.392998, -1.421698, 2.101253], [4.416811, 1.429027, 2.100004], [7.346212, -1.438541, 2.00607], [4.453081, 7.344902, 2.089414], [8.794226, 5.911793, 4.08806], [5.945226, 0.036431, 4.098623], [11.65589, 5.841578, 4.076238], [5.899457, 5.792875, 4.085631], [2.94733, 0.018422, 4.453478], [8.48783, 4.899402, 14.700501], [4.970313, 0.343784, 14.703399], [7.203696, -1.498006, 14.737302], [9.553562, -3.169535, 14.748304], [6.171389, 6.711822, 15.132797], [10.482165, 5.255767, 12.633825], [7.022349, 0.577043, 12.737664], [6.333103, 4.802524, 12.766931], [2.79345, -0.201854, 12.768723], [5.20057, -1.7273, 12.72277], [6.671216, 2.635911, 10.658722], [6.094819, 6.693414, 10.628105], [8.412298, 4.959376, 10.66527], [4.927913, 0.280234, 10.659306], [7.266632, -1.44927, 10.649246], [2.89874, 0.011568, 8.661716], [5.294144, -1.756761, 8.556965], [10.493899, 5.281966, 8.581808], [6.969095, 0.548464, 8.573186], [6.359521, 4.676718, 8.56811], [4.908177, 0.346736, 6.578435], [7.308175, -1.449019, 6.215974], [3.827758, 8.421596, 6.589129], [6.164515, 6.765548, 6.589155], [8.403989, 4.921364, 6.572985]]}}], "run_times": ["r²SCAN equation of state in the DFT code (1 atoms): 14 s on 16 vCPUs (Intel Xeon).", "vibrations with the learned potential PET-OMat (108 atoms): 68 s on 16 vCPUs (Intel Xeon).", "search for sites, and vibrations, with the learned potential PET-OMat, 4 runs (96 to 108 atoms): 112 to 311 s each on 16 vCPUs (AMD EPYC).", "r²SCAN relaxation, 7 runs (96 to 108 atoms): 98 to 313 s each on 16 vCPUs (AMD EPYC, Intel Xeon).", "search for the boundary's structure with the learned potential PET-OMat, 3 runs (96 to 100 atoms): 54 to 71 s each on 16 vCPUs (AMD EPYC, Intel Xeon).", "r²SCAN relaxation, 7 runs (96 to 101 atoms): 158 to 385 s each on 60 vCPUs (AMD EPYC)."]}